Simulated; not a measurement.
{"series": "XPS shifts: single H atoms in oxygen vacancies in amorphous In–Ga–Zn oxide (In:Ga:Zn = 2:1:2)", "what_changes": "the site", "about": "These values are gathered from the members' own records, and the series may have further members that aren't given here. A pair of members is compared in the methods that have both. The methods disagree on it if two put it in opposite orders, each by more than any stated margin, and it's otherwise too close to tell if one is within that margin. Signs are counted likewise. A percentage is null where the mean size is within the margin. Agreement between methods doesn't show that they're right.", "quantities": [{"quantity": "the change from the perfect film in the mean initial-state shift of the O within 4 Å of the defect at charge −1 (with two electrons trapped on metals), in eV", "methods_and_checks": ["Plane-wave PAW DFT in VASP 6.6.1, with the potentials In_d, Ga_d_GW, Zn, O and H, at 450 eV, in a periodic amorphous cell of about 72 metal atoms, made self-consistent at the one k-point (¼, ¼, ¼). Each run begins with a rough one in PBEsol, which in a charged cell gives a BRMIX warning, as it starts from neutral atoms. Every run is a single point at a structure that r²SCAN relaxed in our DFT code, in a cell that a learned potential had quenched. A defect's structure is a minimum from a search about one site. It needn't be the lowest there, nor its charge the stable one. The cell has one defect for about 100 O, and a uniform background cancels any charge. Its O are matched to the perfect film's by the least movement, which also names any vacant site, and a distance from the defect is from the nearest of that site and its H. r²SCAN and LAK are meta-GGAs, and HSE06 is a screened hybrid. A shift is a core electron's binding energy, as XPS sees it, less its element's mean in the perfect cell. An initial-state shift has no hole, and is that of the depth of r²SCAN's 1s level, for the metals too. A shift with the hole comes from the cost in total energy of taking an electron from one atom's O 1s, In 3d, Ga 2p or Zn 2p shell and out of the cell, while the valence electrons relax, without spin, and the atoms and the other core electrons are held. That cost less the 1s level's depth is set against its mean over eight O, or two atoms of that metal, drawn at random from the perfect cell, and the difference is added to the initial-state shift. A defect's cell is aligned with the perfect one on the levels of the half of the atoms that lie furthest from the defect. The atoms described are any hydroxyl's O, the nearest metal to any H on metal and, where electrons are trapped, the nearby metal or pair of metals whose spheres gain most s electrons in r²SCAN. Beside an H, those must also match the metals that hold the electrons in our DFT code. If that leaves no O or no metal, the most changed one is added, which is that within 4 Å whose 1s level the defect moves most, up or down. In, Ga and Zn count as bonded to O within 2.65, 2.35 and 2.5 Å, and to H within 2.45, 2.2 and 2.25, and H to O within 1.3. An initial-state shift can have the wrong sign beside a defect: in our first 450 or so defects, r²SCAN's hole added 0.4 to 1.0 eV at a hydroxyl, and took 0.3 to 1.0 eV from a metal with trapped electrons, 0.2 ± 0.1 from a hydride's metal and 0.1 ± 0.2 from an O beside a vacancy. Beside a charged defect that was alone, with no free carriers, the shifts would be roughly 0.2 eV higher for each positive charge and lower for each negative one, which can be 100% of them, and that isn't added. The few drawn atoms leave the zero of the shifts with a hole unsure by about 0.04 eV, or 8% of a shift of 0.5 eV. In five defects' cells, a cutoff of 600 eV or four k-points moved r²SCAN's shifts by at most 0.01 eV, or 2% of their mean size. Between gases, such shifts were within about 5% of those of PySCF with all electrons, though each metal had only two or three gases. No larger cell was tried, and no second code has repeated a film. Against hydroxyls' measured O 1s shifts in eight crystalline hydroxides and oxyhydroxides, r²SCAN's were 14% (0.16 eV) off on average, mostly too small, which passes our bar of 25%. LAK's and HSE06's were 12% off. In amorphous InGaZnO₄, ZnGa₂O₄ and ZnAl₂O₄, seven separations of O 1s from a metal's line, less the same in that metal's own oxide, were 92% (0.23 eV) off in r²SCAN, which misses that bar, though the sources themselves scatter by 0.1 to 0.3 eV. The shifts of metal–metal bonds in GaSe and InSe had the right sign and were 33% too small, but are too few for a test. No shift at a vacancy or a hydride was checked."], "members": [{"member": "cell 1, site 77", "note": "Its form is of a sort that in HSE06 is almost never as stable as charge +1, except in Ga-rich films with no In.", "r²SCAN": -0.15}, {"member": "cell 1, site 81", "note": "Its form is of a sort that in HSE06 is almost never as stable as charge +1, except in Ga-rich films with no In.", "r²SCAN": -0.12}, {"member": "cell 2, site 106", "note": "Its form is shallow in r²SCAN, and may ionise in a larger cell. Its form leaves a lasting rearrangement of the film. Its form lies over another that a wider search found at its site. Its form is of a sort that in HSE06 is almost never as stable as charge +1, except in Ga-rich films with no In.", "r²SCAN": -0.09}, {"member": "cell 2, site 93", "note": "Its form lies over another that a wider search found at its site. Its form is of a sort that in HSE06 is almost never as stable as charge +1, except in Ga-rich films with no In.", "r²SCAN": 0.08}, {"member": "cell 2, site 97", "note": "Its form is shallow in r²SCAN, and may ionise in a larger cell. Its form is of a sort that in HSE06 is almost never as stable as charge +1, except in Ga-rich films with no In.", "r²SCAN": 0.04}, {"member": "cell 3, site 115", "note": "Its form is shallow in r²SCAN, and may ionise in a larger cell. Its form leaves a lasting rearrangement of the film. Its form lies over another that a wider search found at its site. Its form is of a sort that in HSE06 is almost never as stable as charge +1, except in Ga-rich films with no In.", "r²SCAN": -0.11}, {"note": "Its form is shallow in r²SCAN, and may ionise in a larger cell. Its form is of a sort that in HSE06 is almost never as stable as charge +1, except in Ga-rich films with no In.", "r²SCAN": -0.09}, {"member": "cell 3, site 116", "note": "Its form is shallow in r²SCAN, and may ionise in a larger cell. Its form lies over another that a wider search found at its site. Its form is of a sort that in HSE06 is almost never as stable as charge +1, except in Ga-rich films with no In. Its form relaxes to another structure in HSE06.", "r²SCAN": -0.07}, {"member": "cell 3, site 116, from a later search", "note": "Its form is shallow in r²SCAN, and may ionise in a larger cell. Its form lies over another that a wider search found at its site. Its form is of a sort that in HSE06 is almost never as stable as charge +1, except in Ga-rich films with no In.", "r²SCAN": -0.04}, {"member": "cell 3, site 140", "note": "Its form is shallow in r²SCAN, and may ionise in a larger cell. Its form lies over another that a wider search found at its site. Its form is of a sort that in HSE06 is almost never as stable as charge +1, except in Ga-rich films with no In.", "r²SCAN": 0.03}, {"member": "cell 3, site 140, from a later search", "note": "Its form is shallow in r²SCAN, and may ionise in a larger cell. Its form is of a sort that in HSE06 is almost never as stable as charge +1, except in Ga-rich films with no In.", "r²SCAN": -0.13}, {"member": "cell 4, site 117", "note": "Its form is shallow in r²SCAN, and may ionise in a larger cell. Its form leaves a lasting rearrangement of the film. Its form is of a sort that in HSE06 is almost never as stable as charge +1, except in Ga-rich films with no In.", "r²SCAN": -0.03}, {"member": "cell 4, site 146", "note": "Its form is shallow in r²SCAN, and may ionise in a larger cell. Its form leaves a lasting rearrangement of the film. Its form lies over another that a wider search found at its site. Its form is of a sort that in HSE06 is almost never as stable as charge +1, except in Ga-rich films with no In.", "r²SCAN": 0.1}, {"note": "Its form is shallow in r²SCAN, and may ionise in a larger cell. Its form is of a sort that in HSE06 is almost never as stable as charge +1, except in Ga-rich films with no In.", "r²SCAN": -0.02}, {"member": "cell 5, site 114", "note": "Its form is shallow in r²SCAN, and may ionise in a larger cell. Its form leaves a lasting rearrangement of the film. Its form is of a sort that in HSE06 is almost never as stable as charge +1, except in Ga-rich films with no In.", "r²SCAN": 0.08}, {"member": "cell 5, site 157", "note": "Its form is shallow in r²SCAN, and may ionise in a larger cell. Its form is of a sort that in HSE06 is almost never as stable as charge +1, except in Ga-rich films with no In.", "r²SCAN": -0.1}, {"member": "cell 5, site 159", "note": "Its form is shallow in r²SCAN, and may ionise in a larger cell. Its form lies over another that a wider search found at its site. Its form is of a sort that in HSE06 is almost never as stable as charge +1, except in Ga-rich films with no In.", "r²SCAN": -0.01}, {"member": "cell 6, site 117", "note": "Its form is of a sort that in HSE06 is almost never as stable as charge +1, except in Ga-rich films with no In.", "r²SCAN": 0.18}, {"member": "cell 6, site 78", "note": "Its form is of a sort that in HSE06 is almost never as stable as charge +1, except in Ga-rich films with no In.", "r²SCAN": -0.02}, {"member": "cell 6, site 87", "note": "Its form is shallow in r²SCAN, and may ionise in a larger cell. Its form lies over another that a wider search found at its site. Its form is of a sort that in HSE06 is almost never as stable as charge +1, except in Ga-rich films with no In.", "r²SCAN": -0.09}, {"member": "cell 6, site 87, from a later search", "note": "Its form is shallow in r²SCAN, and may ionise in a larger cell. Its form lies over another that a wider search found at its site. Its form is of a sort that in HSE06 is almost never as stable as charge +1, except in Ga-rich films with no In.", "r²SCAN": -0.09}, {"member": "cell 7, site 105", "note": "Its form lies over another that a wider search found at its site. Its form is of a sort that in HSE06 is almost never as stable as charge +1, except in Ga-rich films with no In.", "r²SCAN": -0.07}, {"member": "cell 7, site 105, from a later search", "note": "Its form lies over another that a wider search found at its site. Its form is of a sort that in HSE06 is almost never as stable as charge +1, except in Ga-rich films with no In.", "r²SCAN": -0.08}, {"member": "cell 7, site 113", "note": "Its form is shallow in r²SCAN, and may ionise in a larger cell. Its form is of a sort that in HSE06 is almost never as stable as charge +1, except in Ga-rich films with no In.", "r²SCAN": -0.23}, {"member": "cell 7, site 71", "note": "Its form is shallow in r²SCAN, and may ionise in a larger cell. Its form is of a sort that in HSE06 is almost never as stable as charge +1, except in Ga-rich films with no In.", "r²SCAN": 0.06}]}, {"quantity": "the change from the perfect film in the number of the cell's O with an initial-state shift of over +0.8 eV at charge −1 (with two electrons trapped on metals)", "methods_and_checks": ["Plane-wave PAW DFT in VASP 6.6.1, with the potentials In_d, Ga_d_GW, Zn, O and H, at 450 eV, in a periodic amorphous cell of about 72 metal atoms, made self-consistent at the one k-point (¼, ¼, ¼). Each run begins with a rough one in PBEsol, which in a charged cell gives a BRMIX warning, as it starts from neutral atoms. Every run is a single point at a structure that r²SCAN relaxed in our DFT code, in a cell that a learned potential had quenched. A defect's structure is a minimum from a search about one site. It needn't be the lowest there, nor its charge the stable one. The cell has one defect for about 100 O, and a uniform background cancels any charge. Its O are matched to the perfect film's by the least movement, which also names any vacant site, and a distance from the defect is from the nearest of that site and its H. r²SCAN and LAK are meta-GGAs, and HSE06 is a screened hybrid. A shift is a core electron's binding energy, as XPS sees it, less its element's mean in the perfect cell. An initial-state shift has no hole, and is that of the depth of r²SCAN's 1s level, for the metals too. A shift with the hole comes from the cost in total energy of taking an electron from one atom's O 1s, In 3d, Ga 2p or Zn 2p shell and out of the cell, while the valence electrons relax, without spin, and the atoms and the other core electrons are held. That cost less the 1s level's depth is set against its mean over eight O, or two atoms of that metal, drawn at random from the perfect cell, and the difference is added to the initial-state shift. A defect's cell is aligned with the perfect one on the levels of the half of the atoms that lie furthest from the defect. The atoms described are any hydroxyl's O, the nearest metal to any H on metal and, where electrons are trapped, the nearby metal or pair of metals whose spheres gain most s electrons in r²SCAN. Beside an H, those must also match the metals that hold the electrons in our DFT code. If that leaves no O or no metal, the most changed one is added, which is that within 4 Å whose 1s level the defect moves most, up or down. In, Ga and Zn count as bonded to O within 2.65, 2.35 and 2.5 Å, and to H within 2.45, 2.2 and 2.25, and H to O within 1.3. An initial-state shift can have the wrong sign beside a defect: in our first 450 or so defects, r²SCAN's hole added 0.4 to 1.0 eV at a hydroxyl, and took 0.3 to 1.0 eV from a metal with trapped electrons, 0.2 ± 0.1 from a hydride's metal and 0.1 ± 0.2 from an O beside a vacancy. Beside a charged defect that was alone, with no free carriers, the shifts would be roughly 0.2 eV higher for each positive charge and lower for each negative one, which can be 100% of them, and that isn't added. The few drawn atoms leave the zero of the shifts with a hole unsure by about 0.04 eV, or 8% of a shift of 0.5 eV. In five defects' cells, a cutoff of 600 eV or four k-points moved r²SCAN's shifts by at most 0.01 eV, or 2% of their mean size. Between gases, such shifts were within about 5% of those of PySCF with all electrons, though each metal had only two or three gases. No larger cell was tried, and no second code has repeated a film. Against hydroxyls' measured O 1s shifts in eight crystalline hydroxides and oxyhydroxides, r²SCAN's were 14% (0.16 eV) off on average, mostly too small, which passes our bar of 25%. LAK's and HSE06's were 12% off. In amorphous InGaZnO₄, ZnGa₂O₄ and ZnAl₂O₄, seven separations of O 1s from a metal's line, less the same in that metal's own oxide, were 92% (0.23 eV) off in r²SCAN, which misses that bar, though the sources themselves scatter by 0.1 to 0.3 eV. The shifts of metal–metal bonds in GaSe and InSe had the right sign and were 33% too small, but are too few for a test. No shift at a vacancy or a hydride was checked."], "members": [{"member": "cell 1, site 77", "note": "Its form is of a sort that in HSE06 is almost never as stable as charge +1, except in Ga-rich films with no In.", "r²SCAN": 0.0}, {"member": "cell 1, site 81", "note": "Its form is of a sort that in HSE06 is almost never as stable as charge +1, except in Ga-rich films with no In.", "r²SCAN": 0.0}, {"member": "cell 2, site 106", "note": "Its form is shallow in r²SCAN, and may ionise in a larger cell. Its form leaves a lasting rearrangement of the film. Its form lies over another that a wider search found at its site. Its form is of a sort that in HSE06 is almost never as stable as charge +1, except in Ga-rich films with no In.", "r²SCAN": 0.0}, {"member": "cell 2, site 93", "note": "Its form lies over another that a wider search found at its site. Its form is of a sort that in HSE06 is almost never as stable as charge +1, except in Ga-rich films with no In.", "r²SCAN": -1.0}, {"member": "cell 2, site 97", "note": "Its form is shallow in r²SCAN, and may ionise in a larger cell. Its form is of a sort that in HSE06 is almost never as stable as charge +1, except in Ga-rich films with no In.", "r²SCAN": 0.0}, {"member": "cell 3, site 115", "note": "Its form is shallow in r²SCAN, and may ionise in a larger cell. Its form leaves a lasting rearrangement of the film. Its form lies over another that a wider search found at its site. Its form is of a sort that in HSE06 is almost never as stable as charge +1, except in Ga-rich films with no In.", "r²SCAN": 0.0}, {"note": "Its form is shallow in r²SCAN, and may ionise in a larger cell. Its form is of a sort that in HSE06 is almost never as stable as charge +1, except in Ga-rich films with no In.", "r²SCAN": 0.0}, {"member": "cell 3, site 116", "note": "Its form is shallow in r²SCAN, and may ionise in a larger cell. Its form lies over another that a wider search found at its site. Its form is of a sort that in HSE06 is almost never as stable as charge +1, except in Ga-rich films with no In. Its form relaxes to another structure in HSE06.", "r²SCAN": 0.0}, {"member": "cell 3, site 116, from a later search", "note": "Its form is shallow in r²SCAN, and may ionise in a larger cell. Its form lies over another that a wider search found at its site. Its form is of a sort that in HSE06 is almost never as stable as charge +1, except in Ga-rich films with no In.", "r²SCAN": 1.0}, {"member": "cell 3, site 140", "note": "Its form is shallow in r²SCAN, and may ionise in a larger cell. Its form lies over another that a wider search found at its site. Its form is of a sort that in HSE06 is almost never as stable as charge +1, except in Ga-rich films with no In.", "r²SCAN": 0.0}, {"member": "cell 3, site 140, from a later search", "note": "Its form is shallow in r²SCAN, and may ionise in a larger cell. Its form is of a sort that in HSE06 is almost never as stable as charge +1, except in Ga-rich films with no In.", "r²SCAN": 0.0}, {"member": "cell 4, site 117", "note": "Its form is shallow in r²SCAN, and may ionise in a larger cell. Its form leaves a lasting rearrangement of the film. Its form is of a sort that in HSE06 is almost never as stable as charge +1, except in Ga-rich films with no In.", "r²SCAN": -1.0}, {"member": "cell 4, site 146", "note": "Its form is shallow in r²SCAN, and may ionise in a larger cell. Its form leaves a lasting rearrangement of the film. Its form lies over another that a wider search found at its site. Its form is of a sort that in HSE06 is almost never as stable as charge +1, except in Ga-rich films with no In.", "r²SCAN": -1.0}, {"note": "Its form is shallow in r²SCAN, and may ionise in a larger cell. Its form is of a sort that in HSE06 is almost never as stable as charge +1, except in Ga-rich films with no In.", "r²SCAN": -3.0}, {"member": "cell 5, site 114", "note": "Its form is shallow in r²SCAN, and may ionise in a larger cell. Its form leaves a lasting rearrangement of the film. Its form is of a sort that in HSE06 is almost never as stable as charge +1, except in Ga-rich films with no In.", "r²SCAN": -1.0}, {"member": "cell 5, site 157", "note": "Its form is shallow in r²SCAN, and may ionise in a larger cell. Its form is of a sort that in HSE06 is almost never as stable as charge +1, except in Ga-rich films with no In.", "r²SCAN": -1.0}, {"member": "cell 5, site 159", "note": "Its form is shallow in r²SCAN, and may ionise in a larger cell. Its form lies over another that a wider search found at its site. Its form is of a sort that in HSE06 is almost never as stable as charge +1, except in Ga-rich films with no In.", "r²SCAN": -3.0}, {"member": "cell 6, site 117", "note": "Its form is of a sort that in HSE06 is almost never as stable as charge +1, except in Ga-rich films with no In.", "r²SCAN": 1.0}, {"member": "cell 6, site 78", "note": "Its form is of a sort that in HSE06 is almost never as stable as charge +1, except in Ga-rich films with no In.", "r²SCAN": 0.0}, {"member": "cell 6, site 87", "note": "Its form is shallow in r²SCAN, and may ionise in a larger cell. Its form lies over another that a wider search found at its site. Its form is of a sort that in HSE06 is almost never as stable as charge +1, except in Ga-rich films with no In.", "r²SCAN": 0.0}, {"member": "cell 6, site 87, from a later search", "note": "Its form is shallow in r²SCAN, and may ionise in a larger cell. Its form lies over another that a wider search found at its site. Its form is of a sort that in HSE06 is almost never as stable as charge +1, except in Ga-rich films with no In.", "r²SCAN": 1.0}, {"member": "cell 7, site 105", "note": "Its form lies over another that a wider search found at its site. Its form is of a sort that in HSE06 is almost never as stable as charge +1, except in Ga-rich films with no In.", "r²SCAN": 0.0}, {"member": "cell 7, site 105, from a later search", "note": "Its form lies over another that a wider search found at its site. Its form is of a sort that in HSE06 is almost never as stable as charge +1, except in Ga-rich films with no In.", "r²SCAN": -1.0}, {"member": "cell 7, site 113", "note": "Its form is shallow in r²SCAN, and may ionise in a larger cell. Its form is of a sort that in HSE06 is almost never as stable as charge +1, except in Ga-rich films with no In.", "r²SCAN": -1.0}, {"member": "cell 7, site 71", "note": "Its form is shallow in r²SCAN, and may ionise in a larger cell. Its form is of a sort that in HSE06 is almost never as stable as charge +1, except in Ga-rich films with no In.", "r²SCAN": -1.0}]}, {"quantity": "the change from the perfect film in the mean initial-state shift of the O within 4 Å of the defect at charge +1, in eV", "methods_and_checks": ["Plane-wave PAW DFT in VASP 6.6.1, with the potentials In_d, Ga_d_GW, Zn, O and H, at 450 eV, in a periodic amorphous cell of about 72 metal atoms, made self-consistent at the one k-point (¼, ¼, ¼). Each run begins with a rough one in PBEsol, which in a charged cell gives a BRMIX warning, as it starts from neutral atoms. Every run is a single point at a structure that r²SCAN relaxed in our DFT code, in a cell that a learned potential had quenched. A defect's structure is a minimum from a search about one site. It needn't be the lowest there, nor its charge the stable one. The cell has one defect for about 100 O, and a uniform background cancels any charge. Its O are matched to the perfect film's by the least movement, which also names any vacant site, and a distance from the defect is from the nearest of that site and its H. r²SCAN and LAK are meta-GGAs, and HSE06 is a screened hybrid. A shift is a core electron's binding energy, as XPS sees it, less its element's mean in the perfect cell. An initial-state shift has no hole, and is that of the depth of r²SCAN's 1s level, for the metals too. A shift with the hole comes from the cost in total energy of taking an electron from one atom's O 1s, In 3d, Ga 2p or Zn 2p shell and out of the cell, while the valence electrons relax, without spin, and the atoms and the other core electrons are held. That cost less the 1s level's depth is set against its mean over eight O, or two atoms of that metal, drawn at random from the perfect cell, and the difference is added to the initial-state shift. A defect's cell is aligned with the perfect one on the levels of the half of the atoms that lie furthest from the defect. The atoms described are any hydroxyl's O, the nearest metal to any H on metal and, where electrons are trapped, the nearby metal or pair of metals whose spheres gain most s electrons in r²SCAN. Beside an H, those must also match the metals that hold the electrons in our DFT code. If that leaves no O or no metal, the most changed one is added, which is that within 4 Å whose 1s level the defect moves most, up or down. In, Ga and Zn count as bonded to O within 2.65, 2.35 and 2.5 Å, and to H within 2.45, 2.2 and 2.25, and H to O within 1.3. An initial-state shift can have the wrong sign beside a defect: in our first 450 or so defects, r²SCAN's hole added 0.4 to 1.0 eV at a hydroxyl, and took 0.3 to 1.0 eV from a metal with trapped electrons, 0.2 ± 0.1 from a hydride's metal and 0.1 ± 0.2 from an O beside a vacancy. Beside a charged defect that was alone, with no free carriers, the shifts would be roughly 0.2 eV higher for each positive charge and lower for each negative one, which can be 100% of them, and that isn't added. The few drawn atoms leave the zero of the shifts with a hole unsure by about 0.04 eV, or 8% of a shift of 0.5 eV. In five defects' cells, a cutoff of 600 eV or four k-points moved r²SCAN's shifts by at most 0.01 eV, or 2% of their mean size. Between gases, such shifts were within about 5% of those of PySCF with all electrons, though each metal had only two or three gases. No larger cell was tried, and no second code has repeated a film. Against hydroxyls' measured O 1s shifts in eight crystalline hydroxides and oxyhydroxides, r²SCAN's were 14% (0.16 eV) off on average, mostly too small, which passes our bar of 25%. LAK's and HSE06's were 12% off. In amorphous InGaZnO₄, ZnGa₂O₄ and ZnAl₂O₄, seven separations of O 1s from a metal's line, less the same in that metal's own oxide, were 92% (0.23 eV) off in r²SCAN, which misses that bar, though the sources themselves scatter by 0.1 to 0.3 eV. The shifts of metal–metal bonds in GaSe and InSe had the right sign and were 33% too small, but are too few for a test. No shift at a vacancy or a hydride was checked."], "members": [{"member": "cell 1, site 77", "r²SCAN": 0.15}, {"member": "cell 1, site 81", "note": "Its form leaves a lasting rearrangement of the film.", "r²SCAN": 0.17}, {"member": "cell 1, site 93", "r²SCAN": 0.09}, {"member": "cell 2, site 106", "r²SCAN": -0.07}, {"member": "cell 2, site 93", "r²SCAN": 0.14}, {"member": "cell 2, site 97", "r²SCAN": 0.17}, {"member": "cell 3, site 115", "r²SCAN": 0.16}, {"member": "cell 3, site 116", "r²SCAN": 0.19}, {"member": "cell 3, site 140", "r²SCAN": 0.09}, {"member": "cell 4, site 117", "r²SCAN": 0.01}, {"member": "cell 4, site 146", "r²SCAN": 0.23}, {"member": "cell 4, site 157", "r²SCAN": 0.25}, {"member": "cell 5, site 114", "note": "Its form leaves a lasting rearrangement of the film.", "r²SCAN": 0.21}, {"member": "cell 5, site 157", "r²SCAN": 0.01}, {"member": "cell 5, site 159", "r²SCAN": 0.16}, {"member": "cell 6, site 117", "r²SCAN": 0.22}, {"member": "cell 6, site 78", "note": "Its form lies over another that a wider search found at its site.", "r²SCAN": -0.05}, {"member": "cell 6, site 87", "note": "Its form leaves a lasting rearrangement of the film.", "r²SCAN": 0.1}, {"member": "cell 7, site 105", "r²SCAN": -0.03}, {"member": "cell 7, site 113", "r²SCAN": 0.08}, {"member": "cell 7, site 71", "note": "Its form leaves a lasting rearrangement of the film.", "r²SCAN": 0.05}]}, {"quantity": "the change from the perfect film in the number of the cell's O with an initial-state shift of over +0.8 eV at charge +1", "methods_and_checks": ["Plane-wave PAW DFT in VASP 6.6.1, with the potentials In_d, Ga_d_GW, Zn, O and H, at 450 eV, in a periodic amorphous cell of about 72 metal atoms, made self-consistent at the one k-point (¼, ¼, ¼). Each run begins with a rough one in PBEsol, which in a charged cell gives a BRMIX warning, as it starts from neutral atoms. Every run is a single point at a structure that r²SCAN relaxed in our DFT code, in a cell that a learned potential had quenched. A defect's structure is a minimum from a search about one site. It needn't be the lowest there, nor its charge the stable one. The cell has one defect for about 100 O, and a uniform background cancels any charge. Its O are matched to the perfect film's by the least movement, which also names any vacant site, and a distance from the defect is from the nearest of that site and its H. r²SCAN and LAK are meta-GGAs, and HSE06 is a screened hybrid. A shift is a core electron's binding energy, as XPS sees it, less its element's mean in the perfect cell. An initial-state shift has no hole, and is that of the depth of r²SCAN's 1s level, for the metals too. A shift with the hole comes from the cost in total energy of taking an electron from one atom's O 1s, In 3d, Ga 2p or Zn 2p shell and out of the cell, while the valence electrons relax, without spin, and the atoms and the other core electrons are held. That cost less the 1s level's depth is set against its mean over eight O, or two atoms of that metal, drawn at random from the perfect cell, and the difference is added to the initial-state shift. A defect's cell is aligned with the perfect one on the levels of the half of the atoms that lie furthest from the defect. The atoms described are any hydroxyl's O, the nearest metal to any H on metal and, where electrons are trapped, the nearby metal or pair of metals whose spheres gain most s electrons in r²SCAN. Beside an H, those must also match the metals that hold the electrons in our DFT code. If that leaves no O or no metal, the most changed one is added, which is that within 4 Å whose 1s level the defect moves most, up or down. In, Ga and Zn count as bonded to O within 2.65, 2.35 and 2.5 Å, and to H within 2.45, 2.2 and 2.25, and H to O within 1.3. An initial-state shift can have the wrong sign beside a defect: in our first 450 or so defects, r²SCAN's hole added 0.4 to 1.0 eV at a hydroxyl, and took 0.3 to 1.0 eV from a metal with trapped electrons, 0.2 ± 0.1 from a hydride's metal and 0.1 ± 0.2 from an O beside a vacancy. Beside a charged defect that was alone, with no free carriers, the shifts would be roughly 0.2 eV higher for each positive charge and lower for each negative one, which can be 100% of them, and that isn't added. The few drawn atoms leave the zero of the shifts with a hole unsure by about 0.04 eV, or 8% of a shift of 0.5 eV. In five defects' cells, a cutoff of 600 eV or four k-points moved r²SCAN's shifts by at most 0.01 eV, or 2% of their mean size. Between gases, such shifts were within about 5% of those of PySCF with all electrons, though each metal had only two or three gases. No larger cell was tried, and no second code has repeated a film. Against hydroxyls' measured O 1s shifts in eight crystalline hydroxides and oxyhydroxides, r²SCAN's were 14% (0.16 eV) off on average, mostly too small, which passes our bar of 25%. LAK's and HSE06's were 12% off. In amorphous InGaZnO₄, ZnGa₂O₄ and ZnAl₂O₄, seven separations of O 1s from a metal's line, less the same in that metal's own oxide, were 92% (0.23 eV) off in r²SCAN, which misses that bar, though the sources themselves scatter by 0.1 to 0.3 eV. The shifts of metal–metal bonds in GaSe and InSe had the right sign and were 33% too small, but are too few for a test. No shift at a vacancy or a hydride was checked."], "members": [{"member": "cell 1, site 77", "r²SCAN": 1.0}, {"member": "cell 1, site 81", "note": "Its form leaves a lasting rearrangement of the film.", "r²SCAN": 1.0}, {"member": "cell 1, site 93", "r²SCAN": 0.0}, {"member": "cell 2, site 106", "r²SCAN": -1.0}, {"member": "cell 2, site 93", "r²SCAN": 0.0}, {"member": "cell 2, site 97", "r²SCAN": 0.0}, {"member": "cell 3, site 115", "r²SCAN": 0.0}, {"member": "cell 3, site 116", "r²SCAN": 1.0}, {"member": "cell 3, site 140", "r²SCAN": 0.0}, {"member": "cell 4, site 117", "r²SCAN": 0.0}, {"member": "cell 4, site 146", "r²SCAN": -2.0}, {"member": "cell 4, site 157", "r²SCAN": -1.0}, {"member": "cell 5, site 114", "note": "Its form leaves a lasting rearrangement of the film.", "r²SCAN": 0.0}, {"member": "cell 5, site 157", "r²SCAN": -1.0}, {"member": "cell 5, site 159", "r²SCAN": 1.0}, {"member": "cell 6, site 117", "r²SCAN": 0.0}, {"member": "cell 6, site 78", "note": "Its form lies over another that a wider search found at its site.", "r²SCAN": 0.0}, {"member": "cell 6, site 87", "note": "Its form leaves a lasting rearrangement of the film.", "r²SCAN": 0.0}, {"member": "cell 7, site 105", "r²SCAN": 0.0}, {"member": "cell 7, site 113", "r²SCAN": 0.0}, {"member": "cell 7, site 71", "note": "Its form leaves a lasting rearrangement of the film.", "r²SCAN": 0.0}]}, {"quantity": "the In 3d shift of a metal with a share of the trapped electrons at charge −1 (with two electrons trapped on metals), with the hole, in eV", "methods_and_checks": ["Plane-wave PAW DFT in VASP 6.6.1, with the potentials In_d, Ga_d_GW, Zn, O and H, at 450 eV, in a periodic amorphous cell of about 72 metal atoms, made self-consistent at the one k-point (¼, ¼, ¼). Each run begins with a rough one in PBEsol, which in a charged cell gives a BRMIX warning, as it starts from neutral atoms. Every run is a single point at a structure that r²SCAN relaxed in our DFT code, in a cell that a learned potential had quenched. A defect's structure is a minimum from a search about one site. It needn't be the lowest there, nor its charge the stable one. The cell has one defect for about 100 O, and a uniform background cancels any charge. Its O are matched to the perfect film's by the least movement, which also names any vacant site, and a distance from the defect is from the nearest of that site and its H. r²SCAN and LAK are meta-GGAs, and HSE06 is a screened hybrid. A shift is a core electron's binding energy, as XPS sees it, less its element's mean in the perfect cell. An initial-state shift has no hole, and is that of the depth of r²SCAN's 1s level, for the metals too. A shift with the hole comes from the cost in total energy of taking an electron from one atom's O 1s, In 3d, Ga 2p or Zn 2p shell and out of the cell, while the valence electrons relax, without spin, and the atoms and the other core electrons are held. That cost less the 1s level's depth is set against its mean over eight O, or two atoms of that metal, drawn at random from the perfect cell, and the difference is added to the initial-state shift. A defect's cell is aligned with the perfect one on the levels of the half of the atoms that lie furthest from the defect. The atoms described are any hydroxyl's O, the nearest metal to any H on metal and, where electrons are trapped, the nearby metal or pair of metals whose spheres gain most s electrons in r²SCAN. Beside an H, those must also match the metals that hold the electrons in our DFT code. If that leaves no O or no metal, the most changed one is added, which is that within 4 Å whose 1s level the defect moves most, up or down. In, Ga and Zn count as bonded to O within 2.65, 2.35 and 2.5 Å, and to H within 2.45, 2.2 and 2.25, and H to O within 1.3. An initial-state shift can have the wrong sign beside a defect: in our first 450 or so defects, r²SCAN's hole added 0.4 to 1.0 eV at a hydroxyl, and took 0.3 to 1.0 eV from a metal with trapped electrons, 0.2 ± 0.1 from a hydride's metal and 0.1 ± 0.2 from an O beside a vacancy. Beside a charged defect that was alone, with no free carriers, the shifts would be roughly 0.2 eV higher for each positive charge and lower for each negative one, which can be 100% of them, and that isn't added. The few drawn atoms leave the zero of the shifts with a hole unsure by about 0.04 eV, or 8% of a shift of 0.5 eV. In five defects' cells, a cutoff of 600 eV or four k-points moved r²SCAN's shifts by at most 0.01 eV, or 2% of their mean size. Between gases, such shifts were within about 5% of those of PySCF with all electrons, though each metal had only two or three gases. No larger cell was tried, and no second code has repeated a film. Against hydroxyls' measured O 1s shifts in eight crystalline hydroxides and oxyhydroxides, r²SCAN's were 14% (0.16 eV) off on average, mostly too small, which passes our bar of 25%. LAK's and HSE06's were 12% off. In amorphous InGaZnO₄, ZnGa₂O₄ and ZnAl₂O₄, seven separations of O 1s from a metal's line, less the same in that metal's own oxide, were 92% (0.23 eV) off in r²SCAN, which misses that bar, though the sources themselves scatter by 0.1 to 0.3 eV. The shifts of metal–metal bonds in GaSe and InSe had the right sign and were 33% too small, but are too few for a test. No shift at a vacancy or a hydride was checked."], "members": [{"member": "cell 1, site 77, In 13 (4 O)", "note": "Its form is of a sort that in HSE06 is almost never as stable as charge +1, except in Ga-rich films with no In.", "r²SCAN": -0.1, "LAK": -0.06, "HSE06": -0.1}, {"member": "cell 1, site 77, In 18 (4 O)", "note": "Its form is of a sort that in HSE06 is almost never as stable as charge +1, except in Ga-rich films with no In.", "r²SCAN": -0.2, "LAK": -0.23, "HSE06": -0.21}, {"member": "cell 1, site 81, In 3 (4 O)", "note": "Its form is of a sort that in HSE06 is almost never as stable as charge +1, except in Ga-rich films with no In.", "r²SCAN": -0.22, "LAK": -0.23, "HSE06": -0.23}, {"member": "cell 2, site 106, In 25 (4 O)", "note": "Its form is shallow in r²SCAN, and may ionise in a larger cell. Its form leaves a lasting rearrangement of the film. Its form lies over another that a wider search found at its site. Its form is of a sort that in HSE06 is almost never as stable as charge +1, except in Ga-rich films with no In.", "r²SCAN": -0.26, "LAK": -0.29}, {"member": "cell 2, site 93, In 19 (4 O)", "note": "Its form lies over another that a wider search found at its site. Its form is of a sort that in HSE06 is almost never as stable as charge +1, except in Ga-rich films with no In."}, {"member": "cell 2, site 93, In 24 (4 O and 1 H)", "note": "Its form lies over another that a wider search found at its site. Its form is of a sort that in HSE06 is almost never as stable as charge +1, except in Ga-rich films with no In.", "r²SCAN": -0.03, "LAK": -0.04, "HSE06": -0.06}, {"member": "cell 2, site 97, In 19 (5 O)", "note": "Its form is shallow in r²SCAN, and may ionise in a larger cell. Its form is of a sort that in HSE06 is almost never as stable as charge +1, except in Ga-rich films with no In.", "r²SCAN": -0.55, "LAK": -0.61, "HSE06": -0.68}, {"member": "cell 2, site 97, In 8 (5 O)", "note": "Its form is shallow in r²SCAN, and may ionise in a larger cell. Its form is of a sort that in HSE06 is almost never as stable as charge +1, except in Ga-rich films with no In.", "r²SCAN": -0.69, "LAK": -0.71, "HSE06": -0.85}, {"note": "Its form is shallow in r²SCAN, and may ionise in a larger cell. Its form is of a sort that in HSE06 is almost never as stable as charge +1, except in Ga-rich films with no In.", "r²SCAN": -0.4, "LAK": -0.42, "HSE06": -0.43}, {"member": "cell 3, site 116, In 25 (4 O)", "note": "Its form is shallow in r²SCAN, and may ionise in a larger cell. Its form lies over another that a wider search found at its site. Its form is of a sort that in HSE06 is almost never as stable as charge +1, except in Ga-rich films with no In. Its form relaxes to another structure in HSE06.", "r²SCAN": -0.21, "LAK": -0.24, "HSE06": -0.23}, {"member": "cell 3, site 116, from a later search, In 21 (4 O and 1 H)", "note": "Its form is shallow in r²SCAN, and may ionise in a larger cell. Its form lies over another that a wider search found at its site. Its form is of a sort that in HSE06 is almost never as stable as charge +1, except in Ga-rich films with no In.", "r²SCAN": -0.16, "LAK": -0.18, "HSE06": -0.19}, {"member": "cell 3, site 140, from a later search, In 23 (5 O)", "note": "Its form is shallow in r²SCAN, and may ionise in a larger cell. Its form is of a sort that in HSE06 is almost never as stable as charge +1, except in Ga-rich films with no In.", "HSE06": -0.42}, {"member": "cell 3, site 140, from a later search, In 26 (4 O)", "note": "Its form is shallow in r²SCAN, and may ionise in a larger cell. Its form is of a sort that in HSE06 is almost never as stable as charge +1, except in Ga-rich films with no In.", "r²SCAN": -0.44, "LAK": -0.47}, {"note": "Its form is shallow in r²SCAN, and may ionise in a larger cell. Its form leaves a lasting rearrangement of the film. Its form lies over another that a wider search found at its site. Its form is of a sort that in HSE06 is almost never as stable as charge +1, except in Ga-rich films with no In.", "r²SCAN": -0.62, "LAK": -0.6, "HSE06": -0.77}, {"note": "Its form is shallow in r²SCAN, and may ionise in a larger cell. Its form is of a sort that in HSE06 is almost never as stable as charge +1, except in Ga-rich films with no In.", "HSE06": -0.9}, {"member": "cell 5, site 114, In 2 (4 O)", "note": "Its form is shallow in r²SCAN, and may ionise in a larger cell. Its form leaves a lasting rearrangement of the film. Its form is of a sort that in HSE06 is almost never as stable as charge +1, except in Ga-rich films with no In.", "r²SCAN": -0.41, "HSE06": -0.52}, {"member": "cell 5, site 114, In 26 (4 O)", "note": "Its form is shallow in r²SCAN, and may ionise in a larger cell. Its form leaves a lasting rearrangement of the film. Its form is of a sort that in HSE06 is almost never as stable as charge +1, except in Ga-rich films with no In.", "r²SCAN": -0.25}, {"member": "cell 5, site 157, In 23 (3 O)", "note": "Its form is shallow in r²SCAN, and may ionise in a larger cell. Its form is of a sort that in HSE06 is almost never as stable as charge +1, except in Ga-rich films with no In.", "r²SCAN": -0.37, "LAK": -0.38, "HSE06": -0.44}, {"member": "cell 5, site 159, In 8 (3 O)", "note": "Its form is shallow in r²SCAN, and may ionise in a larger cell. Its form lies over another that a wider search found at its site. Its form is of a sort that in HSE06 is almost never as stable as charge +1, except in Ga-rich films with no In.", "r²SCAN": -0.06, "LAK": -0.08, "HSE06": -0.1}, {"member": "cell 6, site 117, In 7 (4 O)", "note": "Its form is of a sort that in HSE06 is almost never as stable as charge +1, except in Ga-rich films with no In.", "LAK": -0.51, "HSE06": -0.55}, {"member": "cell 6, site 78, In 5 (4 O)", "note": "Its form is of a sort that in HSE06 is almost never as stable as charge +1, except in Ga-rich films with no In.", "r²SCAN": -0.17, "LAK": -0.14, "HSE06": -0.22}, {"member": "cell 6, site 87, In 0 (3 O and 1 H)", "note": "Its form is shallow in r²SCAN, and may ionise in a larger cell. Its form lies over another that a wider search found at its site. Its form is of a sort that in HSE06 is almost never as stable as charge +1, except in Ga-rich films with no In.", "r²SCAN": -0.58, "LAK": -0.59, "HSE06": -0.69}, {"member": "cell 6, site 87, In 14 (5 O)", "note": "Its form is shallow in r²SCAN, and may ionise in a larger cell. Its form lies over another that a wider search found at its site. Its form is of a sort that in HSE06 is almost never as stable as charge +1, except in Ga-rich films with no In.", "HSE06": -0.35}, {"member": "cell 6, site 87, from a later search, In 0 (4 O and 1 H)", "note": "Its form is shallow in r²SCAN, and may ionise in a larger cell. Its form lies over another that a wider search found at its site. Its form is of a sort that in HSE06 is almost never as stable as charge +1, except in Ga-rich films with no In.", "r²SCAN": -0.17, "LAK": -0.12, "HSE06": -0.22}, {"member": "cell 7, site 105, In 9 (3 O)", "note": "Its form lies over another that a wider search found at its site. Its form is of a sort that in HSE06 is almost never as stable as charge +1, except in Ga-rich films with no In.", "r²SCAN": 0.08, "LAK": 0.04, "HSE06": 0.08}, {"member": "cell 7, site 105, from a later search, In 0 (4 O)", "note": "Its form lies over another that a wider search found at its site. Its form is of a sort that in HSE06 is almost never as stable as charge +1, except in Ga-rich films with no In.", "r²SCAN": -0.06, "LAK": -0.06, "HSE06": -0.08}, {"member": "cell 7, site 105, from a later search, In 3 (5 O)", "note": "Its form lies over another that a wider search found at its site. Its form is of a sort that in HSE06 is almost never as stable as charge +1, except in Ga-rich films with no In.", "LAK": -0.4, "HSE06": -0.41}, {"member": "cell 7, site 71, In 26 (3 O)", "note": "Its form is shallow in r²SCAN, and may ionise in a larger cell. Its form is of a sort that in HSE06 is almost never as stable as charge +1, except in Ga-rich films with no In."}]}, {"quantity": "the In 3d shift of the nearest metal to an H on metal at charge −1 (with two electrons trapped on metals), with the hole, in eV", "methods_and_checks": ["Plane-wave PAW DFT in VASP 6.6.1, with the potentials In_d, Ga_d_GW, Zn, O and H, at 450 eV, in a periodic amorphous cell of about 72 metal atoms, made self-consistent at the one k-point (¼, ¼, ¼). Each run begins with a rough one in PBEsol, which in a charged cell gives a BRMIX warning, as it starts from neutral atoms. Every run is a single point at a structure that r²SCAN relaxed in our DFT code, in a cell that a learned potential had quenched. A defect's structure is a minimum from a search about one site. It needn't be the lowest there, nor its charge the stable one. The cell has one defect for about 100 O, and a uniform background cancels any charge. Its O are matched to the perfect film's by the least movement, which also names any vacant site, and a distance from the defect is from the nearest of that site and its H. r²SCAN and LAK are meta-GGAs, and HSE06 is a screened hybrid. A shift is a core electron's binding energy, as XPS sees it, less its element's mean in the perfect cell. An initial-state shift has no hole, and is that of the depth of r²SCAN's 1s level, for the metals too. A shift with the hole comes from the cost in total energy of taking an electron from one atom's O 1s, In 3d, Ga 2p or Zn 2p shell and out of the cell, while the valence electrons relax, without spin, and the atoms and the other core electrons are held. That cost less the 1s level's depth is set against its mean over eight O, or two atoms of that metal, drawn at random from the perfect cell, and the difference is added to the initial-state shift. A defect's cell is aligned with the perfect one on the levels of the half of the atoms that lie furthest from the defect. The atoms described are any hydroxyl's O, the nearest metal to any H on metal and, where electrons are trapped, the nearby metal or pair of metals whose spheres gain most s electrons in r²SCAN. Beside an H, those must also match the metals that hold the electrons in our DFT code. If that leaves no O or no metal, the most changed one is added, which is that within 4 Å whose 1s level the defect moves most, up or down. In, Ga and Zn count as bonded to O within 2.65, 2.35 and 2.5 Å, and to H within 2.45, 2.2 and 2.25, and H to O within 1.3. An initial-state shift can have the wrong sign beside a defect: in our first 450 or so defects, r²SCAN's hole added 0.4 to 1.0 eV at a hydroxyl, and took 0.3 to 1.0 eV from a metal with trapped electrons, 0.2 ± 0.1 from a hydride's metal and 0.1 ± 0.2 from an O beside a vacancy. Beside a charged defect that was alone, with no free carriers, the shifts would be roughly 0.2 eV higher for each positive charge and lower for each negative one, which can be 100% of them, and that isn't added. The few drawn atoms leave the zero of the shifts with a hole unsure by about 0.04 eV, or 8% of a shift of 0.5 eV. In five defects' cells, a cutoff of 600 eV or four k-points moved r²SCAN's shifts by at most 0.01 eV, or 2% of their mean size. Between gases, such shifts were within about 5% of those of PySCF with all electrons, though each metal had only two or three gases. No larger cell was tried, and no second code has repeated a film. Against hydroxyls' measured O 1s shifts in eight crystalline hydroxides and oxyhydroxides, r²SCAN's were 14% (0.16 eV) off on average, mostly too small, which passes our bar of 25%. LAK's and HSE06's were 12% off. In amorphous InGaZnO₄, ZnGa₂O₄ and ZnAl₂O₄, seven separations of O 1s from a metal's line, less the same in that metal's own oxide, were 92% (0.23 eV) off in r²SCAN, which misses that bar, though the sources themselves scatter by 0.1 to 0.3 eV. The shifts of metal–metal bonds in GaSe and InSe had the right sign and were 33% too small, but are too few for a test. No shift at a vacancy or a hydride was checked."], "members": [{"member": "cell 1, site 77, In 7 (4 O and 1 H)", "note": "Its form is of a sort that in HSE06 is almost never as stable as charge +1, except in Ga-rich films with no In.", "r²SCAN": -0.12, "LAK": -0.12, "HSE06": -0.12}, {"note": "Its form is shallow in r²SCAN, and may ionise in a larger cell. Its form leaves a lasting rearrangement of the film. Its form lies over another that a wider search found at its site. Its form is of a sort that in HSE06 is almost never as stable as charge +1, except in Ga-rich films with no In.", "r²SCAN": -0.26, "LAK": -0.3}, {"note": "Its form is shallow in r²SCAN, and may ionise in a larger cell. Its form is of a sort that in HSE06 is almost never as stable as charge +1, except in Ga-rich films with no In.", "r²SCAN": -0.39, "LAK": -0.42, "HSE06": -0.41}, {"member": "cell 3, site 116, In 1 (5 O and 1 H)", "note": "Its form is shallow in r²SCAN, and may ionise in a larger cell. Its form lies over another that a wider search found at its site. Its form is of a sort that in HSE06 is almost never as stable as charge +1, except in Ga-rich films with no In. Its form relaxes to another structure in HSE06.", "r²SCAN": -0.08, "LAK": -0.1, "HSE06": -0.09}, {"member": "cell 3, site 116, from a later search, In 1 (4 O and 1 H)", "note": "Its form is shallow in r²SCAN, and may ionise in a larger cell. Its form lies over another that a wider search found at its site. Its form is of a sort that in HSE06 is almost never as stable as charge +1, except in Ga-rich films with no In.", "r²SCAN": -0.08, "LAK": -0.12, "HSE06": -0.1}, {"member": "cell 3, site 140, In 23 (5 O and 1 H)", "note": "Its form is shallow in r²SCAN, and may ionise in a larger cell. Its form lies over another that a wider search found at its site. Its form is of a sort that in HSE06 is almost never as stable as charge +1, except in Ga-rich films with no In.", "r²SCAN": 0.19, "LAK": 0.21, "HSE06": 0.2}, {"member": "cell 4, site 117, In 18 (5 O and 1 H)", "note": "Its form is shallow in r²SCAN, and may ionise in a larger cell. Its form leaves a lasting rearrangement of the film. Its form is of a sort that in HSE06 is almost never as stable as charge +1, except in Ga-rich films with no In.", "r²SCAN": -0.2, "LAK": -0.22}, {"member": "cell 6, site 87, from a later search, In 14 (5 O and 1 H)", "note": "Its form is shallow in r²SCAN, and may ionise in a larger cell. Its form lies over another that a wider search found at its site. Its form is of a sort that in HSE06 is almost never as stable as charge +1, except in Ga-rich films with no In.", "r²SCAN": -0.26}, {"member": "cell 7, site 105, In 3 (5 O and 1 H)", "note": "Its form lies over another that a wider search found at its site. Its form is of a sort that in HSE06 is almost never as stable as charge +1, except in Ga-rich films with no In.", "r²SCAN": 0.14, "LAK": 0.12, "HSE06": 0.13}, {"member": "cell 7, site 113, In 21 (5 O and 1 H)", "note": "Its form is shallow in r²SCAN, and may ionise in a larger cell. Its form is of a sort that in HSE06 is almost never as stable as charge +1, except in Ga-rich films with no In.", "r²SCAN": -0.05, "LAK": -0.05, "HSE06": -0.07}]}, {"quantity": "the In 3d shift of the nearest metal to an H on metal at charge +1, with the hole, in eV", "methods_and_checks": ["Plane-wave PAW DFT in VASP 6.6.1, with the potentials In_d, Ga_d_GW, Zn, O and H, at 450 eV, in a periodic amorphous cell of about 72 metal atoms, made self-consistent at the one k-point (¼, ¼, ¼). Each run begins with a rough one in PBEsol, which in a charged cell gives a BRMIX warning, as it starts from neutral atoms. Every run is a single point at a structure that r²SCAN relaxed in our DFT code, in a cell that a learned potential had quenched. A defect's structure is a minimum from a search about one site. It needn't be the lowest there, nor its charge the stable one. The cell has one defect for about 100 O, and a uniform background cancels any charge. Its O are matched to the perfect film's by the least movement, which also names any vacant site, and a distance from the defect is from the nearest of that site and its H. r²SCAN and LAK are meta-GGAs, and HSE06 is a screened hybrid. A shift is a core electron's binding energy, as XPS sees it, less its element's mean in the perfect cell. An initial-state shift has no hole, and is that of the depth of r²SCAN's 1s level, for the metals too. A shift with the hole comes from the cost in total energy of taking an electron from one atom's O 1s, In 3d, Ga 2p or Zn 2p shell and out of the cell, while the valence electrons relax, without spin, and the atoms and the other core electrons are held. That cost less the 1s level's depth is set against its mean over eight O, or two atoms of that metal, drawn at random from the perfect cell, and the difference is added to the initial-state shift. A defect's cell is aligned with the perfect one on the levels of the half of the atoms that lie furthest from the defect. The atoms described are any hydroxyl's O, the nearest metal to any H on metal and, where electrons are trapped, the nearby metal or pair of metals whose spheres gain most s electrons in r²SCAN. Beside an H, those must also match the metals that hold the electrons in our DFT code. If that leaves no O or no metal, the most changed one is added, which is that within 4 Å whose 1s level the defect moves most, up or down. In, Ga and Zn count as bonded to O within 2.65, 2.35 and 2.5 Å, and to H within 2.45, 2.2 and 2.25, and H to O within 1.3. An initial-state shift can have the wrong sign beside a defect: in our first 450 or so defects, r²SCAN's hole added 0.4 to 1.0 eV at a hydroxyl, and took 0.3 to 1.0 eV from a metal with trapped electrons, 0.2 ± 0.1 from a hydride's metal and 0.1 ± 0.2 from an O beside a vacancy. Beside a charged defect that was alone, with no free carriers, the shifts would be roughly 0.2 eV higher for each positive charge and lower for each negative one, which can be 100% of them, and that isn't added. The few drawn atoms leave the zero of the shifts with a hole unsure by about 0.04 eV, or 8% of a shift of 0.5 eV. In five defects' cells, a cutoff of 600 eV or four k-points moved r²SCAN's shifts by at most 0.01 eV, or 2% of their mean size. Between gases, such shifts were within about 5% of those of PySCF with all electrons, though each metal had only two or three gases. No larger cell was tried, and no second code has repeated a film. Against hydroxyls' measured O 1s shifts in eight crystalline hydroxides and oxyhydroxides, r²SCAN's were 14% (0.16 eV) off on average, mostly too small, which passes our bar of 25%. LAK's and HSE06's were 12% off. In amorphous InGaZnO₄, ZnGa₂O₄ and ZnAl₂O₄, seven separations of O 1s from a metal's line, less the same in that metal's own oxide, were 92% (0.23 eV) off in r²SCAN, which misses that bar, though the sources themselves scatter by 0.1 to 0.3 eV. The shifts of metal–metal bonds in GaSe and InSe had the right sign and were 33% too small, but are too few for a test. No shift at a vacancy or a hydride was checked."], "members": [{"member": "cell 1, site 77, In 7 (4 O and 1 H)", "r²SCAN": 0.16, "LAK": 0.16, "HSE06": 0.19}, {"member": "cell 4, site 117, In 18 (4 O and 1 H)", "r²SCAN": 0.01, "LAK": -0.01, "HSE06": -0.04}, {"member": "cell 7, site 105, In 3 (4 O and 1 H)"}, {"member": "cell 7, site 71, In 6 (5 O and 1 H)", "note": "Its form leaves a lasting rearrangement of the film.", "r²SCAN": -0.12, "LAK": -0.14, "HSE06": -0.15}]}, {"quantity": "the O 1s shift of the most changed O within 4 Å at charge −1 (with two electrons trapped on metals), with the hole, in eV", "methods_and_checks": ["Plane-wave PAW DFT in VASP 6.6.1, with the potentials In_d, Ga_d_GW, Zn, O and H, at 450 eV, in a periodic amorphous cell of about 72 metal atoms, made self-consistent at the one k-point (¼, ¼, ¼). Each run begins with a rough one in PBEsol, which in a charged cell gives a BRMIX warning, as it starts from neutral atoms. Every run is a single point at a structure that r²SCAN relaxed in our DFT code, in a cell that a learned potential had quenched. A defect's structure is a minimum from a search about one site. It needn't be the lowest there, nor its charge the stable one. The cell has one defect for about 100 O, and a uniform background cancels any charge. Its O are matched to the perfect film's by the least movement, which also names any vacant site, and a distance from the defect is from the nearest of that site and its H. r²SCAN and LAK are meta-GGAs, and HSE06 is a screened hybrid. A shift is a core electron's binding energy, as XPS sees it, less its element's mean in the perfect cell. An initial-state shift has no hole, and is that of the depth of r²SCAN's 1s level, for the metals too. A shift with the hole comes from the cost in total energy of taking an electron from one atom's O 1s, In 3d, Ga 2p or Zn 2p shell and out of the cell, while the valence electrons relax, without spin, and the atoms and the other core electrons are held. That cost less the 1s level's depth is set against its mean over eight O, or two atoms of that metal, drawn at random from the perfect cell, and the difference is added to the initial-state shift. A defect's cell is aligned with the perfect one on the levels of the half of the atoms that lie furthest from the defect. The atoms described are any hydroxyl's O, the nearest metal to any H on metal and, where electrons are trapped, the nearby metal or pair of metals whose spheres gain most s electrons in r²SCAN. Beside an H, those must also match the metals that hold the electrons in our DFT code. If that leaves no O or no metal, the most changed one is added, which is that within 4 Å whose 1s level the defect moves most, up or down. In, Ga and Zn count as bonded to O within 2.65, 2.35 and 2.5 Å, and to H within 2.45, 2.2 and 2.25, and H to O within 1.3. An initial-state shift can have the wrong sign beside a defect: in our first 450 or so defects, r²SCAN's hole added 0.4 to 1.0 eV at a hydroxyl, and took 0.3 to 1.0 eV from a metal with trapped electrons, 0.2 ± 0.1 from a hydride's metal and 0.1 ± 0.2 from an O beside a vacancy. Beside a charged defect that was alone, with no free carriers, the shifts would be roughly 0.2 eV higher for each positive charge and lower for each negative one, which can be 100% of them, and that isn't added. The few drawn atoms leave the zero of the shifts with a hole unsure by about 0.04 eV, or 8% of a shift of 0.5 eV. In five defects' cells, a cutoff of 600 eV or four k-points moved r²SCAN's shifts by at most 0.01 eV, or 2% of their mean size. Between gases, such shifts were within about 5% of those of PySCF with all electrons, though each metal had only two or three gases. No larger cell was tried, and no second code has repeated a film. Against hydroxyls' measured O 1s shifts in eight crystalline hydroxides and oxyhydroxides, r²SCAN's were 14% (0.16 eV) off on average, mostly too small, which passes our bar of 25%. LAK's and HSE06's were 12% off. In amorphous InGaZnO₄, ZnGa₂O₄ and ZnAl₂O₄, seven separations of O 1s from a metal's line, less the same in that metal's own oxide, were 92% (0.23 eV) off in r²SCAN, which misses that bar, though the sources themselves scatter by 0.1 to 0.3 eV. The shifts of metal–metal bonds in GaSe and InSe had the right sign and were 33% too small, but are too few for a test. No shift at a vacancy or a hydride was checked."], "members": [{"member": "cell 1, site 77, O 125 (In2Ga)", "note": "Its form is of a sort that in HSE06 is almost never as stable as charge +1, except in Ga-rich films with no In.", "r²SCAN": -0.92, "LAK": -0.94, "HSE06": -0.93}, {"member": "cell 1, site 81, O 128 (Ga2Zn)", "note": "Its form is of a sort that in HSE06 is almost never as stable as charge +1, except in Ga-rich films with no In.", "r²SCAN": -0.1, "LAK": -0.13, "HSE06": -0.12}, {"member": "cell 2, site 106, O 143 (InGa2)", "note": "Its form is shallow in r²SCAN, and may ionise in a larger cell. Its form leaves a lasting rearrangement of the film. Its form lies over another that a wider search found at its site. Its form is of a sort that in HSE06 is almost never as stable as charge +1, except in Ga-rich films with no In.", "r²SCAN": 0.12, "LAK": 0.11, "HSE06": 0.13}, {"member": "cell 2, site 93, O 118 (InGaZn)", "note": "Its form lies over another that a wider search found at its site. Its form is of a sort that in HSE06 is almost never as stable as charge +1, except in Ga-rich films with no In.", "r²SCAN": 0.05, "LAK": 0.08, "HSE06": 0.04}, {"member": "cell 2, site 97, O 124 (InZn3)", "note": "Its form is shallow in r²SCAN, and may ionise in a larger cell. Its form is of a sort that in HSE06 is almost never as stable as charge +1, except in Ga-rich films with no In.", "r²SCAN": -0.14, "LAK": -0.16, "HSE06": -0.16}, {"note": "Its form is shallow in r²SCAN, and may ionise in a larger cell. Its form leaves a lasting rearrangement of the film. Its form lies over another that a wider search found at its site. Its form is of a sort that in HSE06 is almost never as stable as charge +1, except in Ga-rich films with no In.", "r²SCAN": -0.72, "LAK": -0.69, "HSE06": -0.74}, {"note": "Its form is shallow in r²SCAN, and may ionise in a larger cell. Its form is of a sort that in HSE06 is almost never as stable as charge +1, except in Ga-rich films with no In.", "LAK": -0.85, "HSE06": -0.86}, {"member": "cell 3, site 116, O 143 (InZn3)", "note": "Its form is shallow in r²SCAN, and may ionise in a larger cell. Its form lies over another that a wider search found at its site. Its form is of a sort that in HSE06 is almost never as stable as charge +1, except in Ga-rich films with no In. Its form relaxes to another structure in HSE06.", "r²SCAN": -0.78, "LAK": -0.83, "HSE06": -0.83}, {"member": "cell 3, site 116, from a later search, O 124 (In3Zn)", "note": "Its form is shallow in r²SCAN, and may ionise in a larger cell. Its form lies over another that a wider search found at its site. Its form is of a sort that in HSE06 is almost never as stable as charge +1, except in Ga-rich films with no In.", "r²SCAN": 0.71, "LAK": 0.72, "HSE06": 0.78}, {"member": "cell 3, site 140, O 92 (InZn2)", "note": "Its form is shallow in r²SCAN, and may ionise in a larger cell. Its form lies over another that a wider search found at its site. Its form is of a sort that in HSE06 is almost never as stable as charge +1, except in Ga-rich films with no In.", "r²SCAN": -0.6, "LAK": -0.63, "HSE06": -0.63}, {"member": "cell 3, site 140, from a later search, O 92 (InZn2)", "note": "Its form is shallow in r²SCAN, and may ionise in a larger cell. Its form is of a sort that in HSE06 is almost never as stable as charge +1, except in Ga-rich films with no In.", "r²SCAN": -0.74, "LAK": -0.77, "HSE06": -0.78}, {"member": "cell 4, site 117, O 154 (InGaZn2)", "note": "Its form is shallow in r²SCAN, and may ionise in a larger cell. Its form leaves a lasting rearrangement of the film. Its form is of a sort that in HSE06 is almost never as stable as charge +1, except in Ga-rich films with no In.", "r²SCAN": 0.54, "LAK": 0.52, "HSE06": 0.51}, {"note": "Its form is shallow in r²SCAN, and may ionise in a larger cell. Its form leaves a lasting rearrangement of the film. Its form lies over another that a wider search found at its site. Its form is of a sort that in HSE06 is almost never as stable as charge +1, except in Ga-rich films with no In.", "r²SCAN": 0.63, "LAK": 0.61, "HSE06": 0.64}, {"note": "Its form is shallow in r²SCAN, and may ionise in a larger cell. Its form is of a sort that in HSE06 is almost never as stable as charge +1, except in Ga-rich films with no In."}, {"member": "cell 5, site 114, O 86 (InGaZn)", "note": "Its form is shallow in r²SCAN, and may ionise in a larger cell. Its form leaves a lasting rearrangement of the film. Its form is of a sort that in HSE06 is almost never as stable as charge +1, except in Ga-rich films with no In.", "r²SCAN": -0.72, "LAK": -0.77, "HSE06": -0.76}, {"member": "cell 5, site 157, O 78 (In2Zn)", "note": "Its form is shallow in r²SCAN, and may ionise in a larger cell. Its form is of a sort that in HSE06 is almost never as stable as charge +1, except in Ga-rich films with no In.", "r²SCAN": -0.66, "LAK": -0.71, "HSE06": -0.68}, {"member": "cell 5, site 159, O 89 (InZn2)", "note": "Its form is shallow in r²SCAN, and may ionise in a larger cell. Its form lies over another that a wider search found at its site. Its form is of a sort that in HSE06 is almost never as stable as charge +1, except in Ga-rich films with no In.", "r²SCAN": -0.23, "LAK": -0.22, "HSE06": -0.24}, {"member": "cell 6, site 117, O 113 (Ga2Zn2)", "note": "Its form is of a sort that in HSE06 is almost never as stable as charge +1, except in Ga-rich films with no In.", "r²SCAN": 1.08, "LAK": 1.06, "HSE06": 1.11}, {"member": "cell 6, site 78, O 142 (In3Zn)", "note": "Its form is of a sort that in HSE06 is almost never as stable as charge +1, except in Ga-rich films with no In.", "r²SCAN": 0.2, "LAK": 0.19, "HSE06": 0.25}, {"member": "cell 6, site 87, O 89 (In2Ga)", "note": "Its form is shallow in r²SCAN, and may ionise in a larger cell. Its form lies over another that a wider search found at its site. Its form is of a sort that in HSE06 is almost never as stable as charge +1, except in Ga-rich films with no In."}, {"member": "cell 6, site 87, from a later search, O 76 (In2GaZn)", "note": "Its form is shallow in r²SCAN, and may ionise in a larger cell. Its form lies over another that a wider search found at its site. Its form is of a sort that in HSE06 is almost never as stable as charge +1, except in Ga-rich films with no In.", "r²SCAN": 0.11, "LAK": 0.14, "HSE06": 0.11}, {"member": "cell 7, site 105, O 127 (InGaZn2)", "note": "Its form lies over another that a wider search found at its site. Its form is of a sort that in HSE06 is almost never as stable as charge +1, except in Ga-rich films with no In.", "r²SCAN": -0.04, "LAK": -0.04, "HSE06": -0.05}, {"member": "cell 7, site 105, from a later search, O 127 (InGaZn)", "note": "Its form lies over another that a wider search found at its site. Its form is of a sort that in HSE06 is almost never as stable as charge +1, except in Ga-rich films with no In.", "r²SCAN": -0.15, "LAK": -0.14, "HSE06": -0.17}, {"member": "cell 7, site 113, O 91 (InZn3)", "note": "Its form is shallow in r²SCAN, and may ionise in a larger cell. Its form is of a sort that in HSE06 is almost never as stable as charge +1, except in Ga-rich films with no In.", "r²SCAN": -0.66, "LAK": -0.7, "HSE06": -0.73}, {"member": "cell 7, site 71, O 149 (In3Zn)", "note": "Its form is shallow in r²SCAN, and may ionise in a larger cell. Its form is of a sort that in HSE06 is almost never as stable as charge +1, except in Ga-rich films with no In.", "LAK": 0.33, "HSE06": 0.33}]}, {"quantity": "the O 1s shift of the most changed O within 4 Å at charge +1, with the hole, in eV", "methods_and_checks": ["Plane-wave PAW DFT in VASP 6.6.1, with the potentials In_d, Ga_d_GW, Zn, O and H, at 450 eV, in a periodic amorphous cell of about 72 metal atoms, made self-consistent at the one k-point (¼, ¼, ¼). Each run begins with a rough one in PBEsol, which in a charged cell gives a BRMIX warning, as it starts from neutral atoms. Every run is a single point at a structure that r²SCAN relaxed in our DFT code, in a cell that a learned potential had quenched. A defect's structure is a minimum from a search about one site. It needn't be the lowest there, nor its charge the stable one. The cell has one defect for about 100 O, and a uniform background cancels any charge. Its O are matched to the perfect film's by the least movement, which also names any vacant site, and a distance from the defect is from the nearest of that site and its H. r²SCAN and LAK are meta-GGAs, and HSE06 is a screened hybrid. A shift is a core electron's binding energy, as XPS sees it, less its element's mean in the perfect cell. An initial-state shift has no hole, and is that of the depth of r²SCAN's 1s level, for the metals too. A shift with the hole comes from the cost in total energy of taking an electron from one atom's O 1s, In 3d, Ga 2p or Zn 2p shell and out of the cell, while the valence electrons relax, without spin, and the atoms and the other core electrons are held. That cost less the 1s level's depth is set against its mean over eight O, or two atoms of that metal, drawn at random from the perfect cell, and the difference is added to the initial-state shift. A defect's cell is aligned with the perfect one on the levels of the half of the atoms that lie furthest from the defect. The atoms described are any hydroxyl's O, the nearest metal to any H on metal and, where electrons are trapped, the nearby metal or pair of metals whose spheres gain most s electrons in r²SCAN. Beside an H, those must also match the metals that hold the electrons in our DFT code. If that leaves no O or no metal, the most changed one is added, which is that within 4 Å whose 1s level the defect moves most, up or down. In, Ga and Zn count as bonded to O within 2.65, 2.35 and 2.5 Å, and to H within 2.45, 2.2 and 2.25, and H to O within 1.3. An initial-state shift can have the wrong sign beside a defect: in our first 450 or so defects, r²SCAN's hole added 0.4 to 1.0 eV at a hydroxyl, and took 0.3 to 1.0 eV from a metal with trapped electrons, 0.2 ± 0.1 from a hydride's metal and 0.1 ± 0.2 from an O beside a vacancy. Beside a charged defect that was alone, with no free carriers, the shifts would be roughly 0.2 eV higher for each positive charge and lower for each negative one, which can be 100% of them, and that isn't added. The few drawn atoms leave the zero of the shifts with a hole unsure by about 0.04 eV, or 8% of a shift of 0.5 eV. In five defects' cells, a cutoff of 600 eV or four k-points moved r²SCAN's shifts by at most 0.01 eV, or 2% of their mean size. Between gases, such shifts were within about 5% of those of PySCF with all electrons, though each metal had only two or three gases. No larger cell was tried, and no second code has repeated a film. Against hydroxyls' measured O 1s shifts in eight crystalline hydroxides and oxyhydroxides, r²SCAN's were 14% (0.16 eV) off on average, mostly too small, which passes our bar of 25%. LAK's and HSE06's were 12% off. In amorphous InGaZnO₄, ZnGa₂O₄ and ZnAl₂O₄, seven separations of O 1s from a metal's line, less the same in that metal's own oxide, were 92% (0.23 eV) off in r²SCAN, which misses that bar, though the sources themselves scatter by 0.1 to 0.3 eV. The shifts of metal–metal bonds in GaSe and InSe had the right sign and were 33% too small, but are too few for a test. No shift at a vacancy or a hydride was checked."], "members": [{"member": "cell 1, site 77, O 151 (In4)", "r²SCAN": 0.39, "LAK": 0.4, "HSE06": 0.44}, {"member": "cell 1, site 81, O 96 (InZn2)", "note": "Its form leaves a lasting rearrangement of the film."}, {"member": "cell 1, site 93, O 105 (In3Zn)", "r²SCAN": 0.12, "LAK": 0.1, "HSE06": 0.16}, {"member": "cell 2, site 106, O 91 (In2Zn2)", "r²SCAN": -0.25, "LAK": -0.26}, {"member": "cell 2, site 93, O 128 (In2Ga)", "HSE06": 0.4}, {"member": "cell 2, site 97, O 124 (InZn3)", "r²SCAN": -0.07, "LAK": -0.08, "HSE06": -0.09}, {"member": "cell 3, site 116, O 120 (In2Zn2)", "r²SCAN": 0.0, "LAK": 0.01, "HSE06": 0.02}, {"member": "cell 3, site 140, O 157 (In3Zn)", "r²SCAN": 0.26}, {"member": "cell 4, site 117, O 87 (Ga2Zn)", "r²SCAN": -0.17, "LAK": -0.15, "HSE06": -0.18}, {"r²SCAN": 0.88, "LAK": 0.87, "HSE06": 0.9}, {"member": "cell 4, site 157, O 145 (In3Ga)", "r²SCAN": 0.3}, {"member": "cell 5, site 114, O 71 (In2GaZn)", "note": "Its form leaves a lasting rearrangement of the film.", "r²SCAN": 0.13, "LAK": 0.15, "HSE06": 0.14}, {"member": "cell 5, site 157, O 102 (GaZn2)", "r²SCAN": -0.09, "LAK": -0.09, "HSE06": -0.11}, {"member": "cell 5, site 159, O 89 (InGaZn2)", "r²SCAN": 0.74, "LAK": 0.77, "HSE06": 0.78}, {"member": "cell 6, site 117, O 111 (InGaZn)", "r²SCAN": 0.3}, {"note": "Its form lies over another that a wider search found at its site."}, {"member": "cell 6, site 87, O 76 (In2GaZn)", "note": "Its form leaves a lasting rearrangement of the film.", "r²SCAN": 0.25, "HSE06": 0.24}, {"member": "cell 7, site 105, O 127 (GaZn2)", "r²SCAN": -0.13, "LAK": -0.15, "HSE06": -0.17}, {"member": "cell 7, site 113, O 95 (In2Zn)", "r²SCAN": -0.06, "LAK": -0.06, "HSE06": -0.06}, {"member": "cell 7, site 71, O 96 (In3Ga)", "note": "Its form leaves a lasting rearrangement of the film.", "r²SCAN": -0.07, "LAK": -0.04, "HSE06": -0.08}]}, {"quantity": "the Ga 2p shift of a metal with a share of the trapped electrons at charge −1 (with two electrons trapped on metals), with the hole, in eV", "methods_and_checks": ["Plane-wave PAW DFT in VASP 6.6.1, with the potentials In_d, Ga_d_GW, Zn, O and H, at 450 eV, in a periodic amorphous cell of about 72 metal atoms, made self-consistent at the one k-point (¼, ¼, ¼). Each run begins with a rough one in PBEsol, which in a charged cell gives a BRMIX warning, as it starts from neutral atoms. Every run is a single point at a structure that r²SCAN relaxed in our DFT code, in a cell that a learned potential had quenched. A defect's structure is a minimum from a search about one site. It needn't be the lowest there, nor its charge the stable one. The cell has one defect for about 100 O, and a uniform background cancels any charge. Its O are matched to the perfect film's by the least movement, which also names any vacant site, and a distance from the defect is from the nearest of that site and its H. r²SCAN and LAK are meta-GGAs, and HSE06 is a screened hybrid. A shift is a core electron's binding energy, as XPS sees it, less its element's mean in the perfect cell. An initial-state shift has no hole, and is that of the depth of r²SCAN's 1s level, for the metals too. A shift with the hole comes from the cost in total energy of taking an electron from one atom's O 1s, In 3d, Ga 2p or Zn 2p shell and out of the cell, while the valence electrons relax, without spin, and the atoms and the other core electrons are held. That cost less the 1s level's depth is set against its mean over eight O, or two atoms of that metal, drawn at random from the perfect cell, and the difference is added to the initial-state shift. A defect's cell is aligned with the perfect one on the levels of the half of the atoms that lie furthest from the defect. The atoms described are any hydroxyl's O, the nearest metal to any H on metal and, where electrons are trapped, the nearby metal or pair of metals whose spheres gain most s electrons in r²SCAN. Beside an H, those must also match the metals that hold the electrons in our DFT code. If that leaves no O or no metal, the most changed one is added, which is that within 4 Å whose 1s level the defect moves most, up or down. In, Ga and Zn count as bonded to O within 2.65, 2.35 and 2.5 Å, and to H within 2.45, 2.2 and 2.25, and H to O within 1.3. An initial-state shift can have the wrong sign beside a defect: in our first 450 or so defects, r²SCAN's hole added 0.4 to 1.0 eV at a hydroxyl, and took 0.3 to 1.0 eV from a metal with trapped electrons, 0.2 ± 0.1 from a hydride's metal and 0.1 ± 0.2 from an O beside a vacancy. Beside a charged defect that was alone, with no free carriers, the shifts would be roughly 0.2 eV higher for each positive charge and lower for each negative one, which can be 100% of them, and that isn't added. The few drawn atoms leave the zero of the shifts with a hole unsure by about 0.04 eV, or 8% of a shift of 0.5 eV. In five defects' cells, a cutoff of 600 eV or four k-points moved r²SCAN's shifts by at most 0.01 eV, or 2% of their mean size. Between gases, such shifts were within about 5% of those of PySCF with all electrons, though each metal had only two or three gases. No larger cell was tried, and no second code has repeated a film. Against hydroxyls' measured O 1s shifts in eight crystalline hydroxides and oxyhydroxides, r²SCAN's were 14% (0.16 eV) off on average, mostly too small, which passes our bar of 25%. LAK's and HSE06's were 12% off. In amorphous InGaZnO₄, ZnGa₂O₄ and ZnAl₂O₄, seven separations of O 1s from a metal's line, less the same in that metal's own oxide, were 92% (0.23 eV) off in r²SCAN, which misses that bar, though the sources themselves scatter by 0.1 to 0.3 eV. The shifts of metal–metal bonds in GaSe and InSe had the right sign and were 33% too small, but are too few for a test. No shift at a vacancy or a hydride was checked."], "members": [{"member": "cell 1, site 81, Ga 35 (3 O)", "note": "Its form is of a sort that in HSE06 is almost never as stable as charge +1, except in Ga-rich films with no In.", "r²SCAN": -0.47, "HSE06": -0.5}, {"member": "cell 2, site 106, Ga 30 (3 O)", "note": "Its form is shallow in r²SCAN, and may ionise in a larger cell. Its form leaves a lasting rearrangement of the film. Its form lies over another that a wider search found at its site. Its form is of a sort that in HSE06 is almost never as stable as charge +1, except in Ga-rich films with no In.", "r²SCAN": -0.42, "HSE06": -0.44}, {"note": "Its form is shallow in r²SCAN, and may ionise in a larger cell. Its form leaves a lasting rearrangement of the film. Its form lies over another that a wider search found at its site. Its form is of a sort that in HSE06 is almost never as stable as charge +1, except in Ga-rich films with no In.", "r²SCAN": -0.39, "LAK": -0.39, "HSE06": -0.41}, {"note": "Its form is shallow in r²SCAN, and may ionise in a larger cell. Its form is of a sort that in HSE06 is almost never as stable as charge +1, except in Ga-rich films with no In.", "LAK": -0.35, "HSE06": -0.33}, {"member": "cell 3, site 116, Ga 41 (3 O)", "note": "Its form is shallow in r²SCAN, and may ionise in a larger cell. Its form lies over another that a wider search found at its site. Its form is of a sort that in HSE06 is almost never as stable as charge +1, except in Ga-rich films with no In. Its form relaxes to another structure in HSE06.", "r²SCAN": -0.64, "LAK": -0.63, "HSE06": -0.68}, {"member": "cell 3, site 116, from a later search, Ga 41 (3 O)", "note": "Its form is shallow in r²SCAN, and may ionise in a larger cell. Its form lies over another that a wider search found at its site. Its form is of a sort that in HSE06 is almost never as stable as charge +1, except in Ga-rich films with no In.", "LAK": -0.44, "HSE06": -0.47}, {"member": "cell 3, site 140, Ga 35 (3 O)", "note": "Its form is shallow in r²SCAN, and may ionise in a larger cell. Its form lies over another that a wider search found at its site. Its form is of a sort that in HSE06 is almost never as stable as charge +1, except in Ga-rich films with no In.", "r²SCAN": -0.6, "LAK": -0.62, "HSE06": -0.65}, {"member": "cell 7, site 113, Ga 41 (3 O)", "note": "Its form is shallow in r²SCAN, and may ionise in a larger cell. Its form is of a sort that in HSE06 is almost never as stable as charge +1, except in Ga-rich films with no In.", "r²SCAN": -0.7, "LAK": -0.76, "HSE06": -0.75}]}, {"quantity": "the Zn 2p shift of the nearest metal to an H on metal at charge −1 (with two electrons trapped on metals), with the hole, in eV", "methods_and_checks": ["Plane-wave PAW DFT in VASP 6.6.1, with the potentials In_d, Ga_d_GW, Zn, O and H, at 450 eV, in a periodic amorphous cell of about 72 metal atoms, made self-consistent at the one k-point (¼, ¼, ¼). Each run begins with a rough one in PBEsol, which in a charged cell gives a BRMIX warning, as it starts from neutral atoms. Every run is a single point at a structure that r²SCAN relaxed in our DFT code, in a cell that a learned potential had quenched. A defect's structure is a minimum from a search about one site. It needn't be the lowest there, nor its charge the stable one. The cell has one defect for about 100 O, and a uniform background cancels any charge. Its O are matched to the perfect film's by the least movement, which also names any vacant site, and a distance from the defect is from the nearest of that site and its H. r²SCAN and LAK are meta-GGAs, and HSE06 is a screened hybrid. A shift is a core electron's binding energy, as XPS sees it, less its element's mean in the perfect cell. An initial-state shift has no hole, and is that of the depth of r²SCAN's 1s level, for the metals too. A shift with the hole comes from the cost in total energy of taking an electron from one atom's O 1s, In 3d, Ga 2p or Zn 2p shell and out of the cell, while the valence electrons relax, without spin, and the atoms and the other core electrons are held. That cost less the 1s level's depth is set against its mean over eight O, or two atoms of that metal, drawn at random from the perfect cell, and the difference is added to the initial-state shift. A defect's cell is aligned with the perfect one on the levels of the half of the atoms that lie furthest from the defect. The atoms described are any hydroxyl's O, the nearest metal to any H on metal and, where electrons are trapped, the nearby metal or pair of metals whose spheres gain most s electrons in r²SCAN. Beside an H, those must also match the metals that hold the electrons in our DFT code. If that leaves no O or no metal, the most changed one is added, which is that within 4 Å whose 1s level the defect moves most, up or down. In, Ga and Zn count as bonded to O within 2.65, 2.35 and 2.5 Å, and to H within 2.45, 2.2 and 2.25, and H to O within 1.3. An initial-state shift can have the wrong sign beside a defect: in our first 450 or so defects, r²SCAN's hole added 0.4 to 1.0 eV at a hydroxyl, and took 0.3 to 1.0 eV from a metal with trapped electrons, 0.2 ± 0.1 from a hydride's metal and 0.1 ± 0.2 from an O beside a vacancy. Beside a charged defect that was alone, with no free carriers, the shifts would be roughly 0.2 eV higher for each positive charge and lower for each negative one, which can be 100% of them, and that isn't added. The few drawn atoms leave the zero of the shifts with a hole unsure by about 0.04 eV, or 8% of a shift of 0.5 eV. In five defects' cells, a cutoff of 600 eV or four k-points moved r²SCAN's shifts by at most 0.01 eV, or 2% of their mean size. Between gases, such shifts were within about 5% of those of PySCF with all electrons, though each metal had only two or three gases. No larger cell was tried, and no second code has repeated a film. Against hydroxyls' measured O 1s shifts in eight crystalline hydroxides and oxyhydroxides, r²SCAN's were 14% (0.16 eV) off on average, mostly too small, which passes our bar of 25%. LAK's and HSE06's were 12% off. In amorphous InGaZnO₄, ZnGa₂O₄ and ZnAl₂O₄, seven separations of O 1s from a metal's line, less the same in that metal's own oxide, were 92% (0.23 eV) off in r²SCAN, which misses that bar, though the sources themselves scatter by 0.1 to 0.3 eV. The shifts of metal–metal bonds in GaSe and InSe had the right sign and were 33% too small, but are too few for a test. No shift at a vacancy or a hydride was checked."], "members": [{"member": "cell 1, site 81, Zn 48 (3 O and 1 H)", "note": "Its form is of a sort that in HSE06 is almost never as stable as charge +1, except in Ga-rich films with no In.", "r²SCAN": 0.2, "LAK": 0.17, "HSE06": 0.18}, {"member": "cell 2, site 93, Zn 44 (3 O and 1 H)", "note": "Its form lies over another that a wider search found at its site. Its form is of a sort that in HSE06 is almost never as stable as charge +1, except in Ga-rich films with no In.", "r²SCAN": 0.56, "LAK": 0.55, "HSE06": 0.54}, {"member": "cell 3, site 140, from a later search, Zn 47 (3 O and 1 H)", "note": "Its form is shallow in r²SCAN, and may ionise in a larger cell. Its form is of a sort that in HSE06 is almost never as stable as charge +1, except in Ga-rich films with no In.", "r²SCAN": 0.13, "LAK": 0.06, "HSE06": 0.11}, {"note": "Its form is shallow in r²SCAN, and may ionise in a larger cell. Its form is of a sort that in HSE06 is almost never as stable as charge +1, except in Ga-rich films with no In."}, {"member": "cell 6, site 78, Zn 49 (3 O and 1 H)", "note": "Its form is of a sort that in HSE06 is almost never as stable as charge +1, except in Ga-rich films with no In.", "r²SCAN": 0.16, "LAK": 0.13, "HSE06": 0.11}, {"member": "cell 6, site 87, Zn 46 (3 O and 1 H)", "note": "Its form is shallow in r²SCAN, and may ionise in a larger cell. Its form lies over another that a wider search found at its site. Its form is of a sort that in HSE06 is almost never as stable as charge +1, except in Ga-rich films with no In.", "r²SCAN": 0.19, "LAK": 0.15, "HSE06": 0.12}, {"member": "cell 7, site 105, from a later search, Zn 59 (3 O and 1 H)", "note": "Its form lies over another that a wider search found at its site. Its form is of a sort that in HSE06 is almost never as stable as charge +1, except in Ga-rich films with no In.", "r²SCAN": -0.04, "LAK": -0.11, "HSE06": -0.03}]}, {"quantity": "the Zn 2p shift of the nearest metal to an H on metal at charge +1, with the hole, in eV", "methods_and_checks": ["Plane-wave PAW DFT in VASP 6.6.1, with the potentials In_d, Ga_d_GW, Zn, O and H, at 450 eV, in a periodic amorphous cell of about 72 metal atoms, made self-consistent at the one k-point (¼, ¼, ¼). Each run begins with a rough one in PBEsol, which in a charged cell gives a BRMIX warning, as it starts from neutral atoms. Every run is a single point at a structure that r²SCAN relaxed in our DFT code, in a cell that a learned potential had quenched. A defect's structure is a minimum from a search about one site. It needn't be the lowest there, nor its charge the stable one. The cell has one defect for about 100 O, and a uniform background cancels any charge. Its O are matched to the perfect film's by the least movement, which also names any vacant site, and a distance from the defect is from the nearest of that site and its H. r²SCAN and LAK are meta-GGAs, and HSE06 is a screened hybrid. A shift is a core electron's binding energy, as XPS sees it, less its element's mean in the perfect cell. An initial-state shift has no hole, and is that of the depth of r²SCAN's 1s level, for the metals too. A shift with the hole comes from the cost in total energy of taking an electron from one atom's O 1s, In 3d, Ga 2p or Zn 2p shell and out of the cell, while the valence electrons relax, without spin, and the atoms and the other core electrons are held. That cost less the 1s level's depth is set against its mean over eight O, or two atoms of that metal, drawn at random from the perfect cell, and the difference is added to the initial-state shift. A defect's cell is aligned with the perfect one on the levels of the half of the atoms that lie furthest from the defect. The atoms described are any hydroxyl's O, the nearest metal to any H on metal and, where electrons are trapped, the nearby metal or pair of metals whose spheres gain most s electrons in r²SCAN. Beside an H, those must also match the metals that hold the electrons in our DFT code. If that leaves no O or no metal, the most changed one is added, which is that within 4 Å whose 1s level the defect moves most, up or down. In, Ga and Zn count as bonded to O within 2.65, 2.35 and 2.5 Å, and to H within 2.45, 2.2 and 2.25, and H to O within 1.3. An initial-state shift can have the wrong sign beside a defect: in our first 450 or so defects, r²SCAN's hole added 0.4 to 1.0 eV at a hydroxyl, and took 0.3 to 1.0 eV from a metal with trapped electrons, 0.2 ± 0.1 from a hydride's metal and 0.1 ± 0.2 from an O beside a vacancy. Beside a charged defect that was alone, with no free carriers, the shifts would be roughly 0.2 eV higher for each positive charge and lower for each negative one, which can be 100% of them, and that isn't added. The few drawn atoms leave the zero of the shifts with a hole unsure by about 0.04 eV, or 8% of a shift of 0.5 eV. In five defects' cells, a cutoff of 600 eV or four k-points moved r²SCAN's shifts by at most 0.01 eV, or 2% of their mean size. Between gases, such shifts were within about 5% of those of PySCF with all electrons, though each metal had only two or three gases. No larger cell was tried, and no second code has repeated a film. Against hydroxyls' measured O 1s shifts in eight crystalline hydroxides and oxyhydroxides, r²SCAN's were 14% (0.16 eV) off on average, mostly too small, which passes our bar of 25%. LAK's and HSE06's were 12% off. In amorphous InGaZnO₄, ZnGa₂O₄ and ZnAl₂O₄, seven separations of O 1s from a metal's line, less the same in that metal's own oxide, were 92% (0.23 eV) off in r²SCAN, which misses that bar, though the sources themselves scatter by 0.1 to 0.3 eV. The shifts of metal–metal bonds in GaSe and InSe had the right sign and were 33% too small, but are too few for a test. No shift at a vacancy or a hydride was checked."], "members": [{"member": "cell 1, site 81, Zn 48 (3 O and 1 H)", "note": "Its form leaves a lasting rearrangement of the film.", "r²SCAN": 0.68, "LAK": 0.67, "HSE06": 0.68}, {"member": "cell 1, site 93, Zn 66 (3 O and 1 H)", "r²SCAN": 0.07, "LAK": 0.02, "HSE06": 0.04}, {"member": "cell 2, site 93, Zn 44 (3 O and 1 H)", "r²SCAN": 0.65, "LAK": 0.65, "HSE06": 0.64}, {"member": "cell 3, site 140, Zn 58 (3 O and 1 H)", "r²SCAN": 0.4, "HSE06": 0.4}, {"member": "cell 5, site 159, Zn 64 (3 O and 1 H)", "r²SCAN": 0.13, "LAK": 0.1, "HSE06": 0.11}, {"member": "cell 6, site 117, Zn 66 (3 O and 1 H)", "r²SCAN": 0.68, "LAK": 0.68, "HSE06": 0.7}, {"member": "cell 6, site 78, Zn 47 (3 O and 1 H)", "note": "Its form lies over another that a wider search found at its site."}, {"member": "cell 6, site 87, Zn 46 (3 O and 1 H)", "note": "Its form leaves a lasting rearrangement of the film.", "r²SCAN": 0.23, "LAK": 0.21, "HSE06": 0.22}]}, {"quantity": "the Ga 2p shift of the nearest metal to an H on metal at charge +1, with the hole, in eV", "methods_and_checks": ["Plane-wave PAW DFT in VASP 6.6.1, with the potentials In_d, Ga_d_GW, Zn, O and H, at 450 eV, in a periodic amorphous cell of about 72 metal atoms, made self-consistent at the one k-point (¼, ¼, ¼). Each run begins with a rough one in PBEsol, which in a charged cell gives a BRMIX warning, as it starts from neutral atoms. Every run is a single point at a structure that r²SCAN relaxed in our DFT code, in a cell that a learned potential had quenched. A defect's structure is a minimum from a search about one site. It needn't be the lowest there, nor its charge the stable one. The cell has one defect for about 100 O, and a uniform background cancels any charge. Its O are matched to the perfect film's by the least movement, which also names any vacant site, and a distance from the defect is from the nearest of that site and its H. r²SCAN and LAK are meta-GGAs, and HSE06 is a screened hybrid. A shift is a core electron's binding energy, as XPS sees it, less its element's mean in the perfect cell. An initial-state shift has no hole, and is that of the depth of r²SCAN's 1s level, for the metals too. A shift with the hole comes from the cost in total energy of taking an electron from one atom's O 1s, In 3d, Ga 2p or Zn 2p shell and out of the cell, while the valence electrons relax, without spin, and the atoms and the other core electrons are held. That cost less the 1s level's depth is set against its mean over eight O, or two atoms of that metal, drawn at random from the perfect cell, and the difference is added to the initial-state shift. A defect's cell is aligned with the perfect one on the levels of the half of the atoms that lie furthest from the defect. The atoms described are any hydroxyl's O, the nearest metal to any H on metal and, where electrons are trapped, the nearby metal or pair of metals whose spheres gain most s electrons in r²SCAN. Beside an H, those must also match the metals that hold the electrons in our DFT code. If that leaves no O or no metal, the most changed one is added, which is that within 4 Å whose 1s level the defect moves most, up or down. In, Ga and Zn count as bonded to O within 2.65, 2.35 and 2.5 Å, and to H within 2.45, 2.2 and 2.25, and H to O within 1.3. An initial-state shift can have the wrong sign beside a defect: in our first 450 or so defects, r²SCAN's hole added 0.4 to 1.0 eV at a hydroxyl, and took 0.3 to 1.0 eV from a metal with trapped electrons, 0.2 ± 0.1 from a hydride's metal and 0.1 ± 0.2 from an O beside a vacancy. Beside a charged defect that was alone, with no free carriers, the shifts would be roughly 0.2 eV higher for each positive charge and lower for each negative one, which can be 100% of them, and that isn't added. The few drawn atoms leave the zero of the shifts with a hole unsure by about 0.04 eV, or 8% of a shift of 0.5 eV. In five defects' cells, a cutoff of 600 eV or four k-points moved r²SCAN's shifts by at most 0.01 eV, or 2% of their mean size. Between gases, such shifts were within about 5% of those of PySCF with all electrons, though each metal had only two or three gases. No larger cell was tried, and no second code has repeated a film. Against hydroxyls' measured O 1s shifts in eight crystalline hydroxides and oxyhydroxides, r²SCAN's were 14% (0.16 eV) off on average, mostly too small, which passes our bar of 25%. LAK's and HSE06's were 12% off. In amorphous InGaZnO₄, ZnGa₂O₄ and ZnAl₂O₄, seven separations of O 1s from a metal's line, less the same in that metal's own oxide, were 92% (0.23 eV) off in r²SCAN, which misses that bar, though the sources themselves scatter by 0.1 to 0.3 eV. The shifts of metal–metal bonds in GaSe and InSe had the right sign and were 33% too small, but are too few for a test. No shift at a vacancy or a hydride was checked."], "members": [{"member": "cell 2, site 106, Ga 30 (3 O and 1 H)", "r²SCAN": 0.14, "LAK": 0.11, "HSE06": 0.14}, {"member": "cell 2, site 97, Ga 32 (4 O and 1 H)"}, {"LAK": 0.39}, {"member": "cell 3, site 116, Ga 41 (3 O and 1 H)", "r²SCAN": 0.33}, {"r²SCAN": 0.42, "LAK": 0.4, "HSE06": 0.47}, {"member": "cell 4, site 157, Ga 29 (3 O and 1 H)", "r²SCAN": 0.16, "LAK": 0.18, "HSE06": 0.13}, {"member": "cell 5, site 114, Ga 33 (3 O and 1 H)", "note": "Its form leaves a lasting rearrangement of the film.", "LAK": 0.51, "HSE06": 0.51}, {"member": "cell 5, site 157, Ga 32 (3 O and 1 H)", "r²SCAN": 0.38, "LAK": 0.39, "HSE06": 0.39}, {"member": "cell 7, site 113, Ga 41 (3 O and 1 H)", "r²SCAN": 0.4, "LAK": 0.37, "HSE06": 0.44}]}, {"quantity": "the Ga 2p shift of the nearest metal to an H on metal at charge −1 (with two electrons trapped on metals), with the hole, in eV", "methods_and_checks": ["Plane-wave PAW DFT in VASP 6.6.1, with the potentials In_d, Ga_d_GW, Zn, O and H, at 450 eV, in a periodic amorphous cell of about 72 metal atoms, made self-consistent at the one k-point (¼, ¼, ¼). Each run begins with a rough one in PBEsol, which in a charged cell gives a BRMIX warning, as it starts from neutral atoms. Every run is a single point at a structure that r²SCAN relaxed in our DFT code, in a cell that a learned potential had quenched. A defect's structure is a minimum from a search about one site. It needn't be the lowest there, nor its charge the stable one. The cell has one defect for about 100 O, and a uniform background cancels any charge. Its O are matched to the perfect film's by the least movement, which also names any vacant site, and a distance from the defect is from the nearest of that site and its H. r²SCAN and LAK are meta-GGAs, and HSE06 is a screened hybrid. A shift is a core electron's binding energy, as XPS sees it, less its element's mean in the perfect cell. An initial-state shift has no hole, and is that of the depth of r²SCAN's 1s level, for the metals too. A shift with the hole comes from the cost in total energy of taking an electron from one atom's O 1s, In 3d, Ga 2p or Zn 2p shell and out of the cell, while the valence electrons relax, without spin, and the atoms and the other core electrons are held. That cost less the 1s level's depth is set against its mean over eight O, or two atoms of that metal, drawn at random from the perfect cell, and the difference is added to the initial-state shift. A defect's cell is aligned with the perfect one on the levels of the half of the atoms that lie furthest from the defect. The atoms described are any hydroxyl's O, the nearest metal to any H on metal and, where electrons are trapped, the nearby metal or pair of metals whose spheres gain most s electrons in r²SCAN. Beside an H, those must also match the metals that hold the electrons in our DFT code. If that leaves no O or no metal, the most changed one is added, which is that within 4 Å whose 1s level the defect moves most, up or down. In, Ga and Zn count as bonded to O within 2.65, 2.35 and 2.5 Å, and to H within 2.45, 2.2 and 2.25, and H to O within 1.3. An initial-state shift can have the wrong sign beside a defect: in our first 450 or so defects, r²SCAN's hole added 0.4 to 1.0 eV at a hydroxyl, and took 0.3 to 1.0 eV from a metal with trapped electrons, 0.2 ± 0.1 from a hydride's metal and 0.1 ± 0.2 from an O beside a vacancy. Beside a charged defect that was alone, with no free carriers, the shifts would be roughly 0.2 eV higher for each positive charge and lower for each negative one, which can be 100% of them, and that isn't added. The few drawn atoms leave the zero of the shifts with a hole unsure by about 0.04 eV, or 8% of a shift of 0.5 eV. In five defects' cells, a cutoff of 600 eV or four k-points moved r²SCAN's shifts by at most 0.01 eV, or 2% of their mean size. Between gases, such shifts were within about 5% of those of PySCF with all electrons, though each metal had only two or three gases. No larger cell was tried, and no second code has repeated a film. Against hydroxyls' measured O 1s shifts in eight crystalline hydroxides and oxyhydroxides, r²SCAN's were 14% (0.16 eV) off on average, mostly too small, which passes our bar of 25%. LAK's and HSE06's were 12% off. In amorphous InGaZnO₄, ZnGa₂O₄ and ZnAl₂O₄, seven separations of O 1s from a metal's line, less the same in that metal's own oxide, were 92% (0.23 eV) off in r²SCAN, which misses that bar, though the sources themselves scatter by 0.1 to 0.3 eV. The shifts of metal–metal bonds in GaSe and InSe had the right sign and were 33% too small, but are too few for a test. No shift at a vacancy or a hydride was checked."], "members": [{"member": "cell 2, site 106, Ga 38 (3 O and 1 H)", "note": "Its form is shallow in r²SCAN, and may ionise in a larger cell. Its form leaves a lasting rearrangement of the film. Its form lies over another that a wider search found at its site. Its form is of a sort that in HSE06 is almost never as stable as charge +1, except in Ga-rich films with no In.", "r²SCAN": 0.2, "LAK": 0.19, "HSE06": 0.2}, {"member": "cell 2, site 97, Ga 32 (4 O and 1 H)", "note": "Its form is shallow in r²SCAN, and may ionise in a larger cell. Its form is of a sort that in HSE06 is almost never as stable as charge +1, except in Ga-rich films with no In.", "r²SCAN": 0.23, "LAK": 0.26, "HSE06": 0.25}, {"note": "Its form is shallow in r²SCAN, and may ionise in a larger cell. Its form leaves a lasting rearrangement of the film. Its form lies over another that a wider search found at its site. Its form is of a sort that in HSE06 is almost never as stable as charge +1, except in Ga-rich films with no In.", "r²SCAN": 0.12, "LAK": 0.08, "HSE06": 0.1}, {"member": "cell 5, site 114, Ga 28 (4 O and 1 H)", "note": "Its form is shallow in r²SCAN, and may ionise in a larger cell. Its form leaves a lasting rearrangement of the film. Its form is of a sort that in HSE06 is almost never as stable as charge +1, except in Ga-rich films with no In.", "r²SCAN": 0.02, "LAK": 0.06, "HSE06": 0.0}, {"member": "cell 5, site 157, Ga 32 (3 O and 1 H)", "note": "Its form is shallow in r²SCAN, and may ionise in a larger cell. Its form is of a sort that in HSE06 is almost never as stable as charge +1, except in Ga-rich films with no In.", "r²SCAN": 0.1, "LAK": 0.09, "HSE06": 0.09}, {"member": "cell 5, site 159, Ga 29 (3 O and 1 H)", "note": "Its form is shallow in r²SCAN, and may ionise in a larger cell. Its form lies over another that a wider search found at its site. Its form is of a sort that in HSE06 is almost never as stable as charge +1, except in Ga-rich films with no In.", "LAK": -0.29, "HSE06": -0.29}, {"member": "cell 7, site 71, Ga 38 (4 O and 1 H)", "note": "Its form is shallow in r²SCAN, and may ionise in a larger cell. Its form is of a sort that in HSE06 is almost never as stable as charge +1, except in Ga-rich films with no In.", "LAK": -0.3, "HSE06": -0.29}]}, {"quantity": "the Zn 2p shift of a metal with a share of the trapped electrons at charge −1 (with two electrons trapped on metals), with the hole, in eV", "methods_and_checks": ["Plane-wave PAW DFT in VASP 6.6.1, with the potentials In_d, Ga_d_GW, Zn, O and H, at 450 eV, in a periodic amorphous cell of about 72 metal atoms, made self-consistent at the one k-point (¼, ¼, ¼). Each run begins with a rough one in PBEsol, which in a charged cell gives a BRMIX warning, as it starts from neutral atoms. Every run is a single point at a structure that r²SCAN relaxed in our DFT code, in a cell that a learned potential had quenched. A defect's structure is a minimum from a search about one site. It needn't be the lowest there, nor its charge the stable one. The cell has one defect for about 100 O, and a uniform background cancels any charge. Its O are matched to the perfect film's by the least movement, which also names any vacant site, and a distance from the defect is from the nearest of that site and its H. r²SCAN and LAK are meta-GGAs, and HSE06 is a screened hybrid. A shift is a core electron's binding energy, as XPS sees it, less its element's mean in the perfect cell. An initial-state shift has no hole, and is that of the depth of r²SCAN's 1s level, for the metals too. A shift with the hole comes from the cost in total energy of taking an electron from one atom's O 1s, In 3d, Ga 2p or Zn 2p shell and out of the cell, while the valence electrons relax, without spin, and the atoms and the other core electrons are held. That cost less the 1s level's depth is set against its mean over eight O, or two atoms of that metal, drawn at random from the perfect cell, and the difference is added to the initial-state shift. A defect's cell is aligned with the perfect one on the levels of the half of the atoms that lie furthest from the defect. The atoms described are any hydroxyl's O, the nearest metal to any H on metal and, where electrons are trapped, the nearby metal or pair of metals whose spheres gain most s electrons in r²SCAN. Beside an H, those must also match the metals that hold the electrons in our DFT code. If that leaves no O or no metal, the most changed one is added, which is that within 4 Å whose 1s level the defect moves most, up or down. In, Ga and Zn count as bonded to O within 2.65, 2.35 and 2.5 Å, and to H within 2.45, 2.2 and 2.25, and H to O within 1.3. An initial-state shift can have the wrong sign beside a defect: in our first 450 or so defects, r²SCAN's hole added 0.4 to 1.0 eV at a hydroxyl, and took 0.3 to 1.0 eV from a metal with trapped electrons, 0.2 ± 0.1 from a hydride's metal and 0.1 ± 0.2 from an O beside a vacancy. Beside a charged defect that was alone, with no free carriers, the shifts would be roughly 0.2 eV higher for each positive charge and lower for each negative one, which can be 100% of them, and that isn't added. The few drawn atoms leave the zero of the shifts with a hole unsure by about 0.04 eV, or 8% of a shift of 0.5 eV. In five defects' cells, a cutoff of 600 eV or four k-points moved r²SCAN's shifts by at most 0.01 eV, or 2% of their mean size. Between gases, such shifts were within about 5% of those of PySCF with all electrons, though each metal had only two or three gases. No larger cell was tried, and no second code has repeated a film. Against hydroxyls' measured O 1s shifts in eight crystalline hydroxides and oxyhydroxides, r²SCAN's were 14% (0.16 eV) off on average, mostly too small, which passes our bar of 25%. LAK's and HSE06's were 12% off. In amorphous InGaZnO₄, ZnGa₂O₄ and ZnAl₂O₄, seven separations of O 1s from a metal's line, less the same in that metal's own oxide, were 92% (0.23 eV) off in r²SCAN, which misses that bar, though the sources themselves scatter by 0.1 to 0.3 eV. The shifts of metal–metal bonds in GaSe and InSe had the right sign and were 33% too small, but are too few for a test. No shift at a vacancy or a hydride was checked."], "members": [{"member": "cell 4, site 117, Zn 49 (3 O)", "note": "Its form is shallow in r²SCAN, and may ionise in a larger cell. Its form leaves a lasting rearrangement of the film. Its form is of a sort that in HSE06 is almost never as stable as charge +1, except in Ga-rich films with no In.", "r²SCAN": -0.39}, {"member": "cell 4, site 117, Zn 56 (2 O)", "note": "Its form is shallow in r²SCAN, and may ionise in a larger cell. Its form leaves a lasting rearrangement of the film. Its form is of a sort that in HSE06 is almost never as stable as charge +1, except in Ga-rich films with no In.", "r²SCAN": 0.23, "LAK": 0.18, "HSE06": 0.14}, {"member": "cell 5, site 159, Zn 49 (3 O)", "note": "Its form is shallow in r²SCAN, and may ionise in a larger cell. Its form lies over another that a wider search found at its site. Its form is of a sort that in HSE06 is almost never as stable as charge +1, except in Ga-rich films with no In.", "r²SCAN": 0.23, "LAK": 0.17, "HSE06": 0.18}, {"member": "cell 6, site 117, Zn 66 (2 O and 1 H)", "note": "Its form is of a sort that in HSE06 is almost never as stable as charge +1, except in Ga-rich films with no In.", "r²SCAN": 0.47, "LAK": 0.38}, {"member": "cell 7, site 113, Zn 66 (3 O)", "note": "Its form is shallow in r²SCAN, and may ionise in a larger cell. Its form is of a sort that in HSE06 is almost never as stable as charge +1, except in Ga-rich films with no In.", "r²SCAN": -0.39, "LAK": -0.5}]}]}